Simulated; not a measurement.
{"material": "Ru in Pt at 750 K", "family": "solutes at the grain boundaries of a chip's metals", "design": {"metal": "Pt", "solute": "Ru", "kelvin": 750}, "subject": "A solute's segregation to high-angle grain boundaries of a metal", "method": "The DFT code: r²SCAN with PAW at 420 eV and Gaussian smearing of 0.2 eV, extrapolated to none, with spin where the host is Ni, and a starting spin on solutes that may keep one. One solute lies in a cube of 108 atoms, or at one of three high-angle boundaries in a periodic bicrystal of 88 to 100. The learned potential PET-OMat (or PET-MAD, for O and F in Ni) picks up to four sites at each, and DFT relaxes them. The boundaries' widths, the harmonic vibrations and the thermal expansion come from such a potential. White and Coghlan's isotherm combines the sites. Each energy is corrected, from DFT's stress, for the strain that the cell would release if the grain could swell or the boundary widen. The boundary's stiffness is the potential's.", "check_against_measurements": {"summary": "Fourteen pairs, eleven in Cu or Ni and one each in Al, Pt and Nb, were compared with tracer diffusion, Auger spectra, microanalysis and boundary energies (among them Divinski and co-workers' on Ag, Bi, Ge and Ni in Cu), whose methods can differ by 0.3 eV, and by 0.9 for Fe in Cu. The change between two solutes, which was tested only in Cu and Ni, was 0.28 eV off, against 0.46 for predicting no change (in Cu alone, 0.27 against 0.34), with 17 of 18 large changes in the right direction, and our values were on average 0.2 eV too strong, and up to 0.5, or 0.7 for Co in Nb, a metal that isn't offered because one of our boundaries in it is unsound. The measured values were about 0.6 of ours, so the error grows with the strength, and none stronger than −1.1 eV was checked outside Fe. In Fe, which isn't offered, ten pairs did worse than predicting no change (0.55 against 0.35). Six more pairs, whose measurements are probably only bounds, came out 0.2 to 0.7 eV stronger than those, and nothing checks a solute in Ag, the deepest site or the added volume. The clean boundaries' energies, which the reports print, failed a check against hot metals (0.92 J/m² in Cu, against 0.63).", "properties": {"free energy of segregation to the boundaries": {"bar": "missed, with an error in a change of 0.28 eV on the fourteen pairs that we picked after seeing the measurements and before calculating, which is just at the bar and beats the 0.46 of predicting no change, and of 0.47 eV, with 12 of 18 large changes in the right direction, under the rules as first written, where predicting no change gives 0.39", "least_change_taken_as_resolved": "0.55 eV"}}, "failed": {"a clean boundary's energy": "an error in a change of 0.60 in the logarithm, against a bar of 0.30 and 0.50 for predicting no change"}}, "limits": "Three ordered boundaries stand for a polycrystal's. The sites fill independently, so solutes neither attract nor repel one another, beyond their own images 7 to 10 Å away. Whether the solute would dissolve or precipitate isn't tested. A site is set aside if the boundary rebuilds around it and stays so without the solute. In the small cell one grain can slide about 1 Å towards a solute. Such sites are kept, and their number is rough. A solute with no preference comes out near −0.05 eV, since the sites that are counted can make several monolayers. A solute with spin starts from one state in each cell, and no lower one is sought. In test cells of non-magnetic metals, of which only Cu's had a grain boundary, other starts lowered none by more than 0.13 eV, except Co in Au (0.7 eV).", "values": [{"property": "volume that one dissolved atom adds", "value": -1.814, "unit": "Å³"}, {"property": "free energy of segregation to the boundaries", "value": 0.077, "unit": "eV"}, {"property": "segregation energy at the deepest site that was calculated", "value": -0.165, "unit": "eV"}], "free_energy_of_segregation_eV_by_kelvin": {"400": 0.056, "500": 0.065, "600": 0.071, "700": 0.075, "800": 0.079, "900": 0.082}, "report": "Pt is fcc here, with a = 3.940 Å and a bulk modulus of 272 GPa.\nIn the grain, Ru (in place of one Pt, 12 neighbours at 2.75 Å and the next at 3.95) changes the volume by -1.81 Å³, or -12% of one Pt atom's. The learned potential PET-OMat relaxed that cell, and r²SCAN's forces on it were too small to ask for a further step.\nThe energy to move one Ru from the grain to each site, without vibrations, so that a negative one attracts it. The learned potential PET-OMat picked and first relaxed these sites, and r²SCAN in the DFT code relaxed them further wherever its forces asked for that. A site's number names a place in that clean boundary, and is the same for every solute in this metal. Its count can take in other sites that are nearly alike.\n  Σ5(210) tilt, clean 0.95 J/m² at 0 K:\n    -0.07 eV, counted as 5.8 sites/nm² (in place of one Pt, 0.1 Å from site 1, 9 neighbours at 2.41–2.75 Å and the next at 3.19)\n    -0.00 eV, counted as 5.8 sites/nm² (in place of one Pt, 0.1 Å from site 2, 10 neighbours at 2.41–2.87 Å and the next at 3.75)\n    +0.06 eV, counted as 11.5 sites/nm² (in place of one Pt, 0.1 Å from site 6, 12 neighbours at 2.65–2.87 Å and the next at 3.90)\n    +0.24 eV, counted as 5.8 sites/nm² (interstitial, 10 neighbours at 2.45–2.82 Å and the next at 3.58)\n  Σ9(221) tilt, clean 0.64 J/m² at 0 K:\n    +0.07 eV, counted as 4.3 sites/nm² (in place of one Pt, 0.0 Å from site 5, with like sites only 2.76 Å apart, 12 neighbours at 2.73–2.90 Å and the next at 3.83)\n    +0.09 eV, counted as 8.6 sites/nm² (in place of one Pt, 0.0 Å from site 1, with like sites only 2.79 Å apart, 10 neighbours at 2.57–2.77 Å and the next at 3.84)\n    +0.13 eV, counted as 12.9 sites/nm² (in place of one Pt, 0.0 Å from site 8, with like sites only 2.78 Å apart, 12 neighbours at 2.70–2.83 Å and the next at 3.90)\n  Σ5(100) twist, clean 0.62 J/m² at 0 K:\n    -0.17 eV, counted as 2.6 sites/nm² (in place of one Pt, 0.0 Å from site 4, 12 neighbours at 2.73–2.74 Å and the next at 3.98)\n    +0.02 eV, counted as 20.6 sites/nm² (in place of one Pt, 0.0 Å from site 3, with like sites only 2.73 Å apart, 12 neighbours at 2.69–2.96 Å and the next at 3.91)\n    +0.16 eV, counted as 20.6 sites/nm² (in place of one Pt, 0.1 Å from site 1, with like sites only 2.56 Å apart, 10 neighbours at 2.51–2.86 Å and the next at 3.59)\nTo the three boundaries together, at 750 K and a quarter of a monolayer, the free energy of segregation is +0.08 eV. It would be -0.02 without the vibrations and thermal expansion, which are the learned potential's, on the structures that it relaxed.", "cells": [{"cell": "clean grain", "k_mesh": [6, 6, 6], "energy_eV": -1353972.806777636, "stress_GPa": [[-0.2623, 0.0, -0.0], [0.0, -0.2623, 0.0], [-0.0, 0.0, -0.2623]], "total_site_moment_bohr_magnetons": 0.0, "start_made_by": "the ideal lattice", "start_angstrom": {"symbols": ["Pt", "Pt", "Pt", "Pt", "Pt", "Pt", "Pt", "Pt", "Pt", "Pt", "Pt", "Pt", "Pt", "Pt", "Pt", "Pt", "Pt", "Pt", "Pt", "Pt", "Pt", "Pt", "Pt", "Pt", "Pt", "Pt", "Pt", "Pt", "Pt", "Pt", "Pt", "Pt", "Pt", "Pt", "Pt", "Pt", "Pt", "Pt", "Pt", "Pt", "Pt", "Pt", "Pt", "Pt", "Pt", "Pt", "Pt", "Pt", "Pt", "Pt", "Pt", "Pt", "Pt", "Pt", "Pt", "Pt", "Pt", "Pt", "Pt", "Pt", "Pt", "Pt", "Pt", "Pt", "Pt", "Pt", "Pt", "Pt", "Pt", "Pt", "Pt", "Pt", "Pt", "Pt", "Pt", "Pt", "Pt", "Pt", "Pt", "Pt", "Pt", "Pt", "Pt", "Pt", "Pt", "Pt", "Pt", "Pt", "Pt", "Pt", "Pt", "Pt", "Pt", "Pt", "Pt", "Pt", "Pt", "Pt", "Pt", "Pt", "Pt", "Pt", "Pt", "Pt", "Pt", "Pt", "Pt", "Pt"], "cell": [[11.8194, 0.0, 0.0], [0.0, 11.8194, 0.0], [0.0, 0.0, 11.8194]], "positions": [[0.0, 0.0, 0.0], [0.0, 1.9699, 1.9699], [1.9699, 0.0, 1.9699], [1.9699, 1.9699, 0.0], [0.0, 0.0, 3.9398], [0.0, 1.9699, 5.9097], [1.9699, 0.0, 5.9097], [1.9699, 1.9699, 3.9398], [0.0, 0.0, 7.8796], [0.0, 1.9699, 9.8495], [1.9699, 0.0, 9.8495], [1.9699, 1.9699, 7.8796], [0.0, 3.9398, 0.0], [0.0, 5.9097, 1.9699], [1.9699, 3.9398, 1.9699], [1.9699, 5.9097, 0.0], [0.0, 3.9398, 3.9398], [0.0, 5.9097, 5.9097], [1.9699, 3.9398, 5.9097], [1.9699, 5.9097, 3.9398], [0.0, 3.9398, 7.8796], [0.0, 5.9097, 9.8495], [1.9699, 3.9398, 9.8495], [1.9699, 5.9097, 7.8796], [0.0, 7.8796, 0.0], [0.0, 9.8495, 1.9699], [1.9699, 7.8796, 1.9699], [1.9699, 9.8495, 0.0], [0.0, 7.8796, 3.9398], [0.0, 9.8495, 5.9097], [1.9699, 7.8796, 5.9097], [1.9699, 9.8495, 3.9398], [0.0, 7.8796, 7.8796], [0.0, 9.8495, 9.8495], [1.9699, 7.8796, 9.8495], [1.9699, 9.8495, 7.8796], [3.9398, 0.0, 0.0], [3.9398, 1.9699, 1.9699], [5.9097, 0.0, 1.9699], [5.9097, 1.9699, 0.0], [3.9398, 0.0, 3.9398], [3.9398, 1.9699, 5.9097], [5.9097, 0.0, 5.9097], [5.9097, 1.9699, 3.9398], [3.9398, 0.0, 7.8796], [3.9398, 1.9699, 9.8495], [5.9097, 0.0, 9.8495], [5.9097, 1.9699, 7.8796], [3.9398, 3.9398, 0.0], [3.9398, 5.9097, 1.9699], [5.9097, 3.9398, 1.9699], [5.9097, 5.9097, 0.0], [3.9398, 3.9398, 3.9398], [3.9398, 5.9097, 5.9097], [5.9097, 3.9398, 5.9097], [5.9097, 5.9097, 3.9398], [3.9398, 3.9398, 7.8796], [3.9398, 5.9097, 9.8495], [5.9097, 3.9398, 9.8495], [5.9097, 5.9097, 7.8796], [3.9398, 7.8796, 0.0], [3.9398, 9.8495, 1.9699], [5.9097, 7.8796, 1.9699], [5.9097, 9.8495, 0.0], [3.9398, 7.8796, 3.9398], [3.9398, 9.8495, 5.9097], [5.9097, 7.8796, 5.9097], [5.9097, 9.8495, 3.9398], [3.9398, 7.8796, 7.8796], [3.9398, 9.8495, 9.8495], [5.9097, 7.8796, 9.8495], [5.9097, 9.8495, 7.8796], [7.8796, 0.0, 0.0], [7.8796, 1.9699, 1.9699], [9.8495, 0.0, 1.9699], [9.8495, 1.9699, 0.0], [7.8796, 0.0, 3.9398], [7.8796, 1.9699, 5.9097], [9.8495, 0.0, 5.9097], [9.8495, 1.9699, 3.9398], [7.8796, 0.0, 7.8796], [7.8796, 1.9699, 9.8495], [9.8495, 0.0, 9.8495], [9.8495, 1.9699, 7.8796], [7.8796, 3.9398, 0.0], [7.8796, 5.9097, 1.9699], [9.8495, 3.9398, 1.9699], [9.8495, 5.9097, 0.0], [7.8796, 3.9398, 3.9398], [7.8796, 5.9097, 5.9097], [9.8495, 3.9398, 5.9097], [9.8495, 5.9097, 3.9398], [7.8796, 3.9398, 7.8796], [7.8796, 5.9097, 9.8495], [9.8495, 3.9398, 9.8495], [9.8495, 5.9097, 7.8796], [7.8796, 7.8796, 0.0], [7.8796, 9.8495, 1.9699], [9.8495, 7.8796, 1.9699], [9.8495, 9.8495, 0.0], [7.8796, 7.8796, 3.9398], [7.8796, 9.8495, 5.9097], [9.8495, 7.8796, 5.9097], [9.8495, 9.8495, 3.9398], [7.8796, 7.8796, 7.8796], [7.8796, 9.8495, 9.8495], [9.8495, 7.8796, 9.8495], [9.8495, 9.8495, 7.8796]]}, "relaxed_by_dft_angstrom": {"symbols": ["Pt", "Pt", "Pt", "Pt", "Pt", "Pt", "Pt", "Pt", "Pt", "Pt", "Pt", "Pt", "Pt", "Pt", "Pt", "Pt", "Pt", "Pt", "Pt", "Pt", "Pt", "Pt", "Pt", "Pt", "Pt", "Pt", "Pt", "Pt", "Pt", "Pt", "Pt", "Pt", "Pt", "Pt", "Pt", "Pt", "Pt", "Pt", "Pt", "Pt", "Pt", "Pt", "Pt", "Pt", "Pt", "Pt", "Pt", "Pt", "Pt", "Pt", "Pt", "Pt", "Pt", "Pt", "Pt", "Pt", "Pt", "Pt", "Pt", "Pt", "Pt", "Pt", "Pt", "Pt", "Pt", "Pt", "Pt", "Pt", "Pt", "Pt", "Pt", "Pt", "Pt", "Pt", "Pt", "Pt", "Pt", "Pt", "Pt", "Pt", "Pt", "Pt", "Pt", "Pt", "Pt", "Pt", "Pt", "Pt", "Pt", "Pt", "Pt", "Pt", "Pt", "Pt", "Pt", "Pt", "Pt", "Pt", "Pt", "Pt", "Pt", "Pt", "Pt", "Pt", "Pt", "Pt", "Pt", "Pt"], "cell": [[11.8194, 0.0, 0.0], [0.0, 11.8194, 0.0], [0.0, 0.0, 11.8194]], "positions": [[-0.0, -0.0, -0.0], [-0.0, 1.9699, 1.9699], [1.9699, -0.0, 1.9699], [1.9699, 1.9699, -0.0], [-0.0, -0.0, 3.9398], [-0.0, 1.9699, 5.9097], [1.9699, -0.0, 5.9097], [1.9699, 1.9699, 3.9398], [-0.0, -0.0, 7.8796], [-0.0, 1.9699, 9.8495], [1.9699, -0.0, 9.8495], [1.9699, 1.9699, 7.8796], [-0.0, 3.9398, -0.0], [-0.0, 5.9097, 1.9699], [1.9699, 3.9398, 1.9699], [1.9699, 5.9097, -0.0], [-0.0, 3.9398, 3.9398], [-0.0, 5.9097, 5.9097], [1.9699, 3.9398, 5.9097], [1.9699, 5.9097, 3.9398], [-0.0, 3.9398, 7.8796], [-0.0, 5.9097, 9.8495], [1.9699, 3.9398, 9.8495], [1.9699, 5.9097, 7.8796], [-0.0, 7.8796, -0.0], [-0.0, 9.8495, 1.9699], [1.9699, 7.8796, 1.9699], [1.9699, 9.8495, -0.0], [-0.0, 7.8796, 3.9398], [-0.0, 9.8495, 5.9097], [1.9699, 7.8796, 5.9097], [1.9699, 9.8495, 3.9398], [-0.0, 7.8796, 7.8796], [-0.0, 9.8495, 9.8495], [1.9699, 7.8796, 9.8495], [1.9699, 9.8495, 7.8796], [3.9398, -0.0, -0.0], [3.9398, 1.9699, 1.9699], [5.9097, -0.0, 1.9699], [5.9097, 1.9699, -0.0], [3.9398, -0.0, 3.9398], [3.9398, 1.9699, 5.9097], [5.9097, -0.0, 5.9097], [5.9097, 1.9699, 3.9398], [3.9398, -0.0, 7.8796], [3.9398, 1.9699, 9.8495], [5.9097, -0.0, 9.8495], [5.9097, 1.9699, 7.8796], [3.9398, 3.9398, -0.0], [3.9398, 5.9097, 1.9699], [5.9097, 3.9398, 1.9699], [5.9097, 5.9097, -0.0], [3.9398, 3.9398, 3.9398], [3.9398, 5.9097, 5.9097], [5.9097, 3.9398, 5.9097], [5.9097, 5.9097, 3.9398], [3.9398, 3.9398, 7.8796], [3.9398, 5.9097, 9.8495], [5.9097, 3.9398, 9.8495], [5.9097, 5.9097, 7.8796], [3.9398, 7.8796, -0.0], [3.9398, 9.8495, 1.9699], [5.9097, 7.8796, 1.9699], [5.9097, 9.8495, -0.0], [3.9398, 7.8796, 3.9398], [3.9398, 9.8495, 5.9097], [5.9097, 7.8796, 5.9097], [5.9097, 9.8495, 3.9398], [3.9398, 7.8796, 7.8796], [3.9398, 9.8495, 9.8495], [5.9097, 7.8796, 9.8495], [5.9097, 9.8495, 7.8796], [7.8796, -0.0, -0.0], [7.8796, 1.9699, 1.9699], [9.8495, -0.0, 1.9699], [9.8495, 1.9699, -0.0], [7.8796, -0.0, 3.9398], [7.8796, 1.9699, 5.9097], [9.8495, -0.0, 5.9097], [9.8495, 1.9699, 3.9398], [7.8796, -0.0, 7.8796], [7.8796, 1.9699, 9.8495], [9.8495, -0.0, 9.8495], [9.8495, 1.9699, 7.8796], [7.8796, 3.9398, -0.0], [7.8796, 5.9097, 1.9699], [9.8495, 3.9398, 1.9699], [9.8495, 5.9097, -0.0], [7.8796, 3.9398, 3.9398], [7.8796, 5.9097, 5.9097], [9.8495, 3.9398, 5.9097], [9.8495, 5.9097, 3.9398], [7.8796, 3.9398, 7.8796], [7.8796, 5.9097, 9.8495], [9.8495, 3.9398, 9.8495], [9.8495, 5.9097, 7.8796], [7.8796, 7.8796, -0.0], [7.8796, 9.8495, 1.9699], [9.8495, 7.8796, 1.9699], [9.8495, 9.8495, -0.0], [7.8796, 7.8796, 3.9398], [7.8796, 9.8495, 5.9097], [9.8495, 7.8796, 5.9097], [9.8495, 9.8495, 3.9398], [7.8796, 7.8796, 7.8796], [7.8796, 9.8495, 9.8495], [9.8495, 7.8796, 9.8495], [9.8495, 9.8495, 7.8796]]}}, {"cell": "grain with one Ru", "site": "in place of one Pt, 12 neighbours at 2.75 Å and the next at 3.95", "energy_from_the_grain_eV": 0.0, "k_mesh": [6, 6, 6], "energy_eV": -1347326.6567078533, "stress_GPa": [[0.0361, -0.0, -0.0], [-0.0, 0.0361, -0.0], [-0.0, -0.0, 0.0361]], "total_site_moment_bohr_magnetons": 0.0, "start_made_by": "relaxation in the learned potential PET-OMat", "start_angstrom": {"symbols": ["Ru", "Pt", "Pt", "Pt", "Pt", "Pt", "Pt", "Pt", "Pt", "Pt", "Pt", "Pt", "Pt", "Pt", "Pt", "Pt", "Pt", "Pt", "Pt", "Pt", "Pt", "Pt", "Pt", "Pt", "Pt", "Pt", "Pt", "Pt", "Pt", "Pt", "Pt", "Pt", "Pt", "Pt", "Pt", "Pt", "Pt", "Pt", "Pt", "Pt", "Pt", "Pt", "Pt", "Pt", "Pt", "Pt", "Pt", "Pt", "Pt", "Pt", "Pt", "Pt", "Pt", "Pt", "Pt", "Pt", "Pt", "Pt", "Pt", "Pt", "Pt", "Pt", "Pt", "Pt", "Pt", "Pt", "Pt", "Pt", "Pt", "Pt", "Pt", "Pt", "Pt", "Pt", "Pt", "Pt", "Pt", "Pt", "Pt", "Pt", "Pt", "Pt", "Pt", "Pt", "Pt", "Pt", "Pt", "Pt", "Pt", "Pt", "Pt", "Pt", "Pt", "Pt", "Pt", "Pt", "Pt", "Pt", "Pt", "Pt", "Pt", "Pt", "Pt", "Pt", "Pt", "Pt", "Pt", "Pt"], "cell": [[11.8194, 0.0, 0.0], [0.0, 11.8194, 0.0], [0.0, 0.0, 11.8194]], "positions": [[0.001142, 0.002503, 0.005775], [0.001142, 1.947506, 1.950778], [1.946145, 0.002503, 1.950778], [1.946145, 1.947506, 0.005775], [0.001142, 0.002503, 3.951895], [0.001142, 1.974476, 5.915475], [1.973114, 0.002503, 5.915475], [1.967152, 1.968513, 3.940301], [0.001142, 0.002503, 7.879055], [0.001142, 1.947506, 9.880172], [1.946145, 0.002503, 9.880172], [1.967152, 1.968513, 7.890649], [0.001142, 3.948623, 0.005775], [0.001142, 5.912203, 1.977748], [1.967152, 3.937029, 1.971785], [1.973114, 5.912203, 0.005775], [0.001142, 3.93308, 3.936352], [0.001142, 5.912203, 5.915475], [1.967669, 3.941769, 5.915475], [1.967669, 5.912203, 3.945041], [0.001142, 3.93308, 7.894598], [0.001142, 5.912203, 9.853203], [1.967152, 3.937029, 9.859165], [1.967669, 5.912203, 7.885909], [0.001142, 7.875783, 0.005775], [0.001142, 9.8769, 1.950778], [1.967152, 7.887377, 1.971785], [1.946145, 9.8769, 0.005775], [0.001142, 7.891326, 3.936352], [0.001142, 9.849931, 5.915475], [1.967669, 7.882637, 5.915475], [1.967152, 9.855893, 3.940301], [0.001142, 7.891326, 7.894598], [0.001142, 9.8769, 9.880172], [1.967152, 7.887377, 9.859165], [1.967152, 9.855893, 7.890649], [3.947262, 0.002503, 0.005775], [3.935668, 1.968513, 1.971785], [5.910842, 0.002503, 1.977748], [5.910842, 1.974476, 0.005775], [3.931719, 0.002503, 3.936352], [3.940407, 1.96903, 5.915475], [5.910842, 0.002503, 5.915475], [5.910842, 1.96903, 3.945041], [3.931719, 0.002503, 7.894598], [3.935668, 1.968513, 9.859165], [5.910842, 0.002503, 9.853203], [5.910842, 1.96903, 7.885909], [3.931719, 3.93308, 0.005775], [3.940407, 5.912203, 1.972302], [5.910842, 3.941769, 1.972302], [5.910842, 5.912203, 0.005775], [3.939111, 3.940472, 3.943744], [3.939277, 5.912203, 5.915475], [5.910842, 3.940639, 5.915475], [5.910842, 5.912203, 3.943911], [3.939111, 3.940472, 7.887206], [3.940407, 5.912203, 9.858648], [5.910842, 3.941769, 9.858648], [5.910842, 5.912203, 7.88704], [3.931719, 7.891326, 0.005775], [3.935668, 9.855893, 1.971785], [5.910842, 7.882637, 1.972302], [5.910842, 9.849931, 0.005775], [3.939111, 7.883934, 3.943744], [3.940407, 9.855376, 5.915475], [5.910842, 7.883768, 5.915475], [5.910842, 9.855376, 3.945041], [3.939111, 7.883934, 7.887206], [3.935668, 9.855893, 9.859165], [5.910842, 7.882637, 9.858648], [5.910842, 9.855376, 7.885909], [7.874422, 0.002503, 0.005775], [7.886015, 1.968513, 1.971785], [9.875538, 0.002503, 1.950778], [9.875538, 1.947506, 0.005775], [7.889964, 0.002503, 3.936352], [7.881276, 1.96903, 5.915475], [9.848569, 0.002503, 5.915475], [9.854531, 1.968513, 3.940301], [7.889964, 0.002503, 7.894598], [7.886015, 1.968513, 9.859165], [9.875538, 0.002503, 9.880172], [9.854531, 1.968513, 7.890649], [7.889964, 3.93308, 0.005775], [7.881276, 5.912203, 1.972302], [9.854531, 3.937029, 1.971785], [9.848569, 5.912203, 0.005775], [7.882573, 3.940472, 3.943744], [7.882406, 5.912203, 5.915475], [9.854015, 3.941769, 5.915475], [9.854015, 5.912203, 3.945041], [7.882573, 3.940472, 7.887206], [7.881276, 5.912203, 9.858648], [9.854531, 3.937029, 9.859165], [9.854015, 5.912203, 7.885909], [7.889964, 7.891326, 0.005775], [7.886015, 9.855893, 1.971785], [9.854531, 7.887377, 1.971785], [9.875538, 9.8769, 0.005775], [7.882573, 7.883934, 3.943744], [7.881276, 9.855376, 5.915475], [9.854015, 7.882637, 5.915475], [9.854531, 9.855893, 3.940301], [7.882573, 7.883934, 7.887206], [7.886015, 9.855893, 9.859165], [9.854531, 7.887377, 9.859165], [9.854531, 9.855893, 7.890649]]}, "relaxed_by_dft_angstrom": {"symbols": ["Ru", "Pt", "Pt", "Pt", "Pt", "Pt", "Pt", "Pt", "Pt", "Pt", "Pt", "Pt", "Pt", "Pt", "Pt", "Pt", "Pt", "Pt", "Pt", "Pt", "Pt", "Pt", "Pt", "Pt", "Pt", "Pt", "Pt", "Pt", "Pt", "Pt", "Pt", "Pt", "Pt", "Pt", "Pt", "Pt", "Pt", "Pt", "Pt", "Pt", "Pt", "Pt", "Pt", "Pt", "Pt", "Pt", "Pt", "Pt", "Pt", "Pt", "Pt", "Pt", "Pt", "Pt", "Pt", "Pt", "Pt", "Pt", "Pt", "Pt", "Pt", "Pt", "Pt", "Pt", "Pt", "Pt", "Pt", "Pt", "Pt", "Pt", "Pt", "Pt", "Pt", "Pt", "Pt", "Pt", "Pt", "Pt", "Pt", "Pt", "Pt", "Pt", "Pt", "Pt", "Pt", "Pt", "Pt", "Pt", "Pt", "Pt", "Pt", "Pt", "Pt", "Pt", "Pt", "Pt", "Pt", "Pt", "Pt", "Pt", "Pt", "Pt", "Pt", "Pt", "Pt", "Pt", "Pt", "Pt"], "cell": [[11.8194, 0.0, 0.0], [0.0, 11.8194, 0.0], [0.0, 0.0, 11.8194]], "positions": [[0.001142, 0.002503, 0.005775], [0.001142, 1.947506, 1.950778], [1.946145, 0.002503, 1.950778], [1.946145, 1.947506, 0.005775], [0.001142, 0.002503, 3.951895], [0.001142, 1.974476, 5.915475], [1.973114, 0.002503, 5.915475], [1.967152, 1.968513, 3.940301], [0.001142, 0.002503, 7.879055], [0.001142, 1.947506, 9.880172], [1.946145, 0.002503, 9.880172], [1.967152, 1.968513, 7.890649], [0.001142, 3.948623, 0.005775], [0.001142, 5.912203, 1.977748], [1.967152, 3.937029, 1.971785], [1.973114, 5.912203, 0.005775], [0.001142, 3.93308, 3.936352], [0.001142, 5.912203, 5.915475], [1.967669, 3.941769, 5.915475], [1.967669, 5.912203, 3.945041], [0.001142, 3.93308, 7.894598], [0.001142, 5.912203, 9.853203], [1.967152, 3.937029, 9.859165], [1.967669, 5.912203, 7.885909], [0.001142, 7.875783, 0.005775], [0.001142, 9.8769, 1.950778], [1.967152, 7.887377, 1.971785], [1.946145, 9.8769, 0.005775], [0.001142, 7.891326, 3.936352], [0.001142, 9.849931, 5.915475], [1.967669, 7.882637, 5.915475], [1.967152, 9.855893, 3.940301], [0.001142, 7.891326, 7.894598], [0.001142, 9.8769, 9.880172], [1.967152, 7.887377, 9.859165], [1.967152, 9.855893, 7.890649], [3.947262, 0.002503, 0.005775], [3.935668, 1.968513, 1.971785], [5.910842, 0.002503, 1.977748], [5.910842, 1.974476, 0.005775], [3.931719, 0.002503, 3.936352], [3.940408, 1.96903, 5.915475], [5.910842, 0.002503, 5.915475], [5.910842, 1.96903, 3.945041], [3.931719, 0.002503, 7.894598], [3.935668, 1.968513, 9.859165], [5.910842, 0.002503, 9.853203], [5.910842, 1.96903, 7.885909], [3.931719, 3.93308, 0.005775], [3.940408, 5.912203, 1.972302], [5.910842, 3.941769, 1.972302], [5.910842, 5.912203, 0.005775], [3.939111, 3.940472, 3.943744], [3.939277, 5.912203, 5.915475], [5.910842, 3.940639, 5.915475], [5.910842, 5.912203, 3.943911], [3.939111, 3.940472, 7.887206], [3.940408, 5.912203, 9.858648], [5.910842, 3.941769, 9.858648], [5.910842, 5.912203, 7.88704], [3.931719, 7.891326, 0.005775], [3.935668, 9.855893, 1.971785], [5.910842, 7.882637, 1.972302], [5.910842, 9.849931, 0.005775], [3.939111, 7.883934, 3.943744], [3.940408, 9.855376, 5.915475], [5.910842, 7.883768, 5.915475], [5.910842, 9.855376, 3.945041], [3.939111, 7.883934, 7.887206], [3.935668, 9.855893, 9.859165], [5.910842, 7.882637, 9.858648], [5.910842, 9.855376, 7.885909], [7.874422, 0.002503, 0.005775], [7.886016, 1.968513, 1.971785], [9.875539, 0.002503, 1.950778], [9.875539, 1.947506, 0.005775], [7.889965, 0.002503, 3.936352], [7.881276, 1.96903, 5.915475], [9.848569, 0.002503, 5.915475], [9.854532, 1.968513, 3.940301], [7.889965, 0.002503, 7.894598], [7.886016, 1.968513, 9.859165], [9.875539, 0.002503, 9.880172], [9.854532, 1.968513, 7.890649], [7.889965, 3.93308, 0.005775], [7.881276, 5.912203, 1.972302], [9.854532, 3.937029, 1.971785], [9.848569, 5.912203, 0.005775], [7.882573, 3.940472, 3.943744], [7.882406, 5.912203, 5.915475], [9.854015, 3.941769, 5.915475], [9.854015, 5.912203, 3.945041], [7.882573, 3.940472, 7.887206], [7.881276, 5.912203, 9.858648], [9.854532, 3.937029, 9.859165], [9.854015, 5.912203, 7.885909], [7.889965, 7.891326, 0.005775], [7.886016, 9.855893, 1.971785], [9.854532, 7.887377, 1.971785], [9.875539, 9.8769, 0.005775], [7.882573, 7.883934, 3.943744], [7.881276, 9.855376, 5.915475], [9.854015, 7.882637, 5.915475], [9.854532, 9.855893, 3.940301], [7.882573, 7.883934, 7.887206], [7.886016, 9.855893, 9.859165], [9.854532, 7.887377, 9.859165], [9.854532, 9.855893, 7.890649]]}}, {"cell": "clean Σ5(210) tilt boundary", "k_mesh": [4, 4, 2], "energy_eV": -1103228.8338448205, "stress_GPa": [[5.284, 0.005, -0.0001], [0.005, 3.7323, -0.0756], [-0.0001, -0.0756, -1.5503]], "total_site_moment_bohr_magnetons": 0.0, "start_made_by": "relaxation in the learned potential PET-OMat", "start_angstrom": {"symbols": ["Pt", "Pt", "Pt", "Pt", "Pt", "Pt", "Pt", "Pt", "Pt", "Pt", "Pt", "Pt", "Pt", "Pt", "Pt", "Pt", "Pt", "Pt", "Pt", "Pt", "Pt", "Pt", "Pt", "Pt", "Pt", "Pt", "Pt", "Pt", "Pt", "Pt", "Pt", "Pt", "Pt", "Pt", "Pt", "Pt", "Pt", "Pt", "Pt", "Pt", "Pt", "Pt", "Pt", "Pt", "Pt", "Pt", "Pt", "Pt", "Pt", "Pt", "Pt", "Pt", "Pt", "Pt", "Pt", "Pt", "Pt", "Pt", "Pt", "Pt", "Pt", "Pt", "Pt", "Pt", "Pt", "Pt", "Pt", "Pt", "Pt", "Pt", "Pt", "Pt", "Pt", "Pt", "Pt", "Pt", "Pt", "Pt", "Pt", "Pt", "Pt", "Pt", "Pt", "Pt", "Pt", "Pt", "Pt", "Pt"], "cell": [[7.8796, 0.0, 0.0], [0.0, 8.809661, 0.0], [1.9699, 1.321449, 20.163874]], "positions": [[4.420425, 8.940608, 15.567156], [6.389138, 1.971275, 16.802819], [4.419363, 3.713237, 17.410833], [4.419332, 9.838997, 18.395701], [6.389177, 2.865525, 19.31274], [0.479443, 7.724606, 0.01131], [2.449308, 0.690646, 0.873755], [4.419154, 2.526835, 1.790793], [4.419123, 8.652595, 2.775661], [2.449347, 1.584896, 3.383676], [2.44816, 7.830054, 4.619339], [2.450258, 1.742711, 14.331318], [4.420389, 3.486267, 13.748027], [2.449947, 5.22453, 12.743186], [2.449637, 2.652631, 11.829232], [4.419395, 4.417099, 10.988842], [8.359043, 1.778086, 10.093247], [2.449191, 3.543902, 9.197652], [4.418948, 5.308371, 8.357262], [4.418639, 2.736472, 7.443308], [2.448196, 4.474734, 6.438467], [2.448428, 1.81346, 5.855177], [6.390325, 4.535777, 15.567156], [8.359038, 6.376106, 16.802819], [6.389263, 8.118067, 17.410833], [6.389232, 5.434167, 18.395701], [8.359077, 7.270356, 19.31274], [2.449343, 3.319776, 0.01131], [4.419208, 5.095476, 0.873755], [6.389054, 6.931665, 1.790793], [6.389023, 4.247765, 2.775661], [4.419247, 5.989726, 3.383676], [4.41806, 3.425224, 4.619339], [4.420158, 6.147541, 14.331318], [6.390289, 7.891098, 13.748027], [4.419847, 9.62936, 12.743186], [4.419537, 7.057461, 11.829232], [6.389295, 8.82193, 10.988842], [2.449343, 6.182916, 10.093247], [4.419091, 7.948732, 9.197652], [6.388848, 0.90354, 8.357262], [6.388539, 7.141302, 7.443308], [4.418096, 8.879565, 6.438467], [4.418328, 6.21829, 5.855177], [8.360225, 8.940608, 15.567156], [2.449338, 1.971275, 16.802819], [8.359163, 3.713237, 17.410833], [8.359132, 9.838997, 18.395701], [2.449377, 2.865525, 19.31274], [4.419243, 7.724606, 0.01131], [6.389108, 0.690646, 0.873755], [0.479354, 2.526835, 1.790793], [0.479323, 8.652595, 2.775661], [6.389147, 1.584896, 3.383676], [6.38796, 7.830054, 4.619339], [6.390058, 1.742711, 14.331318], [8.360189, 3.486267, 13.748027], [6.389747, 5.22453, 12.743186], [6.389437, 2.652631, 11.829232], [8.359195, 4.417099, 10.988842], [4.419243, 1.778086, 10.093247], [6.388991, 3.543902, 9.197652], [8.358748, 5.308371, 8.357262], [8.358439, 2.736472, 7.443308], [6.387996, 4.474734, 6.438467], [6.388228, 1.81346, 5.855177], [2.450525, 4.535777, 15.567156], [4.419238, 6.376106, 16.802819], [2.449463, 8.118067, 17.410833], [2.449432, 5.434167, 18.395701], [4.419277, 7.270356, 19.31274], [6.389143, 3.319776, 0.01131], [0.479408, 5.095476, 0.873755], [2.449254, 6.931665, 1.790793], [2.449223, 4.247765, 2.775661], [0.479447, 5.989726, 3.383676], [0.47826, 3.425224, 4.619339], [8.359958, 6.147541, 14.331318], [2.450489, 7.891098, 13.748027], [8.359647, 9.62936, 12.743186], [8.359337, 7.057461, 11.829232], [2.449495, 8.82193, 10.988842], [6.389143, 6.182916, 10.093247], [8.358891, 7.948732, 9.197652], [2.449048, 0.90354, 8.357262], [2.448739, 7.141302, 7.443308], [8.357896, 8.879565, 6.438467], [8.358128, 6.21829, 5.855177]]}, "relaxed_by_dft_angstrom": {"symbols": ["Pt", "Pt", "Pt", "Pt", "Pt", "Pt", "Pt", "Pt", "Pt", "Pt", "Pt", "Pt", "Pt", "Pt", "Pt", "Pt", "Pt", "Pt", "Pt", "Pt", "Pt", "Pt", "Pt", "Pt", "Pt", "Pt", "Pt", "Pt", "Pt", "Pt", "Pt", "Pt", "Pt", "Pt", "Pt", "Pt", "Pt", "Pt", "Pt", "Pt", "Pt", "Pt", "Pt", "Pt", "Pt", "Pt", "Pt", "Pt", "Pt", "Pt", "Pt", "Pt", "Pt", "Pt", "Pt", "Pt", "Pt", "Pt", "Pt", "Pt", "Pt", "Pt", "Pt", "Pt", "Pt", "Pt", "Pt", "Pt", "Pt", "Pt", "Pt", "Pt", "Pt", "Pt", "Pt", "Pt", "Pt", "Pt", "Pt", "Pt", "Pt", "Pt", "Pt", "Pt", "Pt", "Pt", "Pt", "Pt"], "cell": [[7.8796, 0.0, 0.0], [0.0, 8.809661, 0.0], [1.9699, 1.321449, 20.163874]], "positions": [[4.418885, 8.900562, 15.565268], [6.38922, 1.964491, 16.80086], [4.419169, 3.714616, 17.413106], [4.419176, 9.846449, 18.402788], [6.389084, 2.867283, 19.309547], [0.479443, 7.724607, 0.01131], [2.449401, 0.688888, 0.876948], [4.41931, 2.519383, 1.783707], [4.419316, 8.651215, 2.773388], [2.449265, 1.59168, 3.385634], [2.449701, 7.8701, 4.621226], [2.449333, 1.714236, 14.336395], [4.419274, 3.464528, 13.737968], [2.449259, 5.21137, 12.732208], [2.449268, 2.638514, 11.83629], [4.41917, 4.408812, 10.97956], [8.359043, 1.778085, 10.093247], [2.449416, 3.552189, 9.206934], [4.419317, 5.322488, 8.350204], [4.419327, 2.749631, 7.454286], [2.449311, 4.496473, 6.448527], [2.449353, 1.841935, 5.8501], [6.388785, 4.495732, 15.565268], [8.35912, 6.369321, 16.80086], [6.389069, 8.119447, 17.413106], [6.389076, 5.441619, 18.402788], [8.358984, 7.272113, 19.309547], [2.449343, 3.319776, 0.01131], [4.419301, 5.093718, 0.876948], [6.38921, 6.924213, 1.783707], [6.389216, 4.246385, 2.773388], [4.419165, 5.99651, 3.385634], [4.419601, 3.465269, 4.621226], [4.419233, 6.119067, 14.336395], [6.389174, 7.869359, 13.737968], [4.419159, 9.616201, 12.732208], [4.419168, 7.043344, 11.83629], [6.38907, 8.813643, 10.97956], [2.449343, 6.182916, 10.093247], [4.419316, 7.95702, 9.206934], [6.389217, 0.917657, 8.350204], [6.389227, 7.154462, 7.454286], [4.419211, 8.901304, 6.448527], [4.419253, 6.246765, 5.8501], [8.358685, 8.900562, 15.565268], [2.44942, 1.964491, 16.80086], [8.358969, 3.714616, 17.413106], [8.358976, 9.846449, 18.402788], [2.449284, 2.867283, 19.309547], [4.419243, 7.724607, 0.01131], [6.389201, 0.688888, 0.876948], [0.47951, 2.519383, 1.783707], [0.479516, 8.651215, 2.773388], [6.389065, 1.59168, 3.385634], [6.389501, 7.8701, 4.621226], [6.389133, 1.714236, 14.336395], [8.359074, 3.464528, 13.737968], [6.389059, 5.21137, 12.732208], [6.389068, 2.638514, 11.83629], [8.35897, 4.408812, 10.97956], [4.419243, 1.778085, 10.093247], [6.389216, 3.552189, 9.206934], [8.359117, 5.322488, 8.350204], [8.359127, 2.749631, 7.454286], [6.389111, 4.496473, 6.448527], [6.389153, 1.841935, 5.8501], [2.448985, 4.495732, 15.565268], [4.41932, 6.369321, 16.80086], [2.449269, 8.119447, 17.413106], [2.449276, 5.441619, 18.402788], [4.419184, 7.272113, 19.309547], [6.389143, 3.319776, 0.01131], [0.479501, 5.093718, 0.876948], [2.44941, 6.924213, 1.783707], [2.449416, 4.246385, 2.773388], [0.479365, 5.99651, 3.385634], [0.479801, 3.465269, 4.621226], [8.359033, 6.119067, 14.336395], [2.449374, 7.869359, 13.737968], [8.358959, 9.616201, 12.732208], [8.358968, 7.043344, 11.83629], [2.44927, 8.813643, 10.97956], [6.389143, 6.182916, 10.093247], [8.359116, 7.95702, 9.206934], [2.449417, 0.917657, 8.350204], [2.449427, 7.154462, 7.454286], [8.359011, 8.901304, 6.448527], [8.359053, 6.246765, 5.8501]]}}, {"cell": "Σ5(210) tilt boundary with one Ru", "site": "in place of one Pt, 0.1 Å from site 1, 9 neighbours at 2.41–2.75 Å and the next at 3.19", "energy_from_the_grain_eV": -0.068, "k_mesh": [4, 4, 2], "energy_eV": -1096582.7497927782, "stress_GPa": [[5.5469, 0.0033, -0.0041], [0.0033, 4.0459, -0.1062], [-0.0041, -0.1062, -1.0475]], "total_site_moment_bohr_magnetons": 0.0, "start_made_by": "relaxation in the learned potential PET-OMat", "start_angstrom": {"symbols": ["Pt", "Pt", "Pt", "Pt", "Pt", "Pt", "Pt", "Pt", "Pt", "Pt", "Pt", "Pt", "Pt", "Pt", "Pt", "Pt", "Pt", "Pt", "Pt", "Pt", "Pt", "Ru", "Pt", "Pt", "Pt", "Pt", "Pt", "Pt", "Pt", "Pt", "Pt", "Pt", "Pt", "Pt", "Pt", "Pt", "Pt", "Pt", "Pt", "Pt", "Pt", "Pt", "Pt", "Pt", "Pt", "Pt", "Pt", "Pt", "Pt", "Pt", "Pt", "Pt", "Pt", "Pt", "Pt", "Pt", "Pt", "Pt", "Pt", "Pt", "Pt", "Pt", "Pt", "Pt", "Pt", "Pt", "Pt", "Pt", "Pt", "Pt", "Pt", "Pt", "Pt", "Pt", "Pt", "Pt", "Pt", "Pt", "Pt", "Pt", "Pt", "Pt", "Pt", "Pt", "Pt", "Pt", "Pt", "Pt"], "cell": [[7.8796, 0.0, 0.0], [0.0, 8.809661, 0.0], [1.9699, 1.321449, 20.163874]], "positions": [[4.418698, 8.902191, 15.567695], [6.395346, 1.968056, 16.806641], [4.42103, 3.714053, 17.419845], [4.421402, 9.85001, 18.410429], [6.381938, 2.865554, 19.324993], [0.487695, 7.728078, 0.02695], [2.451893, 0.695138, 0.926019], [4.400078, 2.514195, 1.804954], [4.422359, 8.654311, 2.790839], [2.449772, 1.561672, 3.504019], [2.449321, 7.853576, 4.634177], [2.447831, 1.718142, 14.345436], [4.417507, 3.471525, 13.747283], [2.446853, 5.220669, 12.746536], [2.447623, 2.641235, 11.844943], [4.413339, 4.414425, 10.99599], [8.362041, 1.785085, 10.081609], [2.448627, 3.557603, 9.222599], [4.422287, 5.307042, 8.360166], [4.397545, 2.735634, 7.432251], [2.449049, 4.479652, 6.442849], [2.449255, 1.953362, 5.890644], [6.387068, 4.501229, 15.5717], [8.36214, 6.374363, 16.80695], [6.388637, 8.123297, 17.421403], [6.390586, 5.441807, 18.408867], [8.3609, 7.27373, 19.319707], [2.451845, 3.319481, 0.018722], [4.41368, 5.090753, 0.881677], [6.390583, 6.92152, 1.797033], [6.390266, 4.248706, 2.76573], [4.423193, 5.988118, 3.39307], [4.393746, 3.442103, 4.643512], [4.418232, 6.133236, 14.337852], [6.387733, 7.880053, 13.72893], [4.415266, 9.624813, 12.725915], [4.416684, 7.053828, 11.832539], [6.387743, 8.820877, 10.965812], [2.447931, 6.18705, 10.10116], [4.416529, 7.959802, 9.192415], [6.388265, 0.91886, 8.334302], [6.388734, 7.164949, 7.457429], [4.349263, 8.936055, 6.420632], [4.431389, 6.255122, 5.858886], [8.355815, 8.905106, 15.572877], [2.4476, 1.969228, 16.811709], [8.359556, 3.718813, 17.42816], [8.359945, 9.849014, 18.416923], [2.460539, 2.865978, 19.327543], [4.414537, 7.728001, 0.027091], [6.390424, 0.687962, 0.883333], [0.501468, 2.51439, 1.80413], [0.478798, 8.653174, 2.789703], [6.391347, 1.615135, 3.373742], [6.389375, 7.91227, 4.654825], [6.385638, 1.71875, 14.337789], [8.356301, 3.470535, 13.747494], [6.387096, 5.218467, 12.735932], [6.387737, 2.644657, 11.8321], [8.361771, 4.41423, 10.995834], [4.413665, 1.784676, 10.081857], [6.388466, 3.540687, 9.195467], [8.354967, 5.306755, 8.359934], [8.380635, 2.735235, 7.431781], [6.389539, 4.485675, 6.458774], [6.387807, 1.816314, 5.837844], [2.446499, 4.503964, 15.574995], [4.420973, 6.36813, 16.805071], [2.452554, 8.124453, 17.421903], [2.451102, 5.441191, 18.409819], [4.421339, 7.275483, 19.312647], [6.390556, 3.318941, 0.022036], [0.489037, 5.090545, 0.881432], [2.450639, 6.918497, 1.797814], [2.45069, 4.236685, 2.786323], [0.478076, 5.98688, 3.393284], [0.506294, 3.439476, 4.642997], [8.354271, 6.131414, 14.339698], [2.445884, 7.879917, 13.737844], [8.358905, 9.625253, 12.727243], [8.358225, 7.053646, 11.83362], [2.447161, 8.825752, 10.955618], [6.38824, 6.179553, 10.091778], [8.359426, 7.959678, 9.19261], [2.448374, 0.921416, 8.300903], [2.449164, 7.120697, 7.463595], [8.427675, 8.936112, 6.421124], [8.346676, 6.255794, 5.858903]]}, "relaxed_by_dft_angstrom": {"symbols": ["Pt", "Pt", "Pt", "Pt", "Pt", "Pt", "Pt", "Pt", "Pt", "Pt", "Pt", "Pt", "Pt", "Pt", "Pt", "Pt", "Pt", "Pt", "Pt", "Pt", "Pt", "Ru", "Pt", "Pt", "Pt", "Pt", "Pt", "Pt", "Pt", "Pt", "Pt", "Pt", "Pt", "Pt", "Pt", "Pt", "Pt", "Pt", "Pt", "Pt", "Pt", "Pt", "Pt", "Pt", "Pt", "Pt", "Pt", "Pt", "Pt", "Pt", "Pt", "Pt", "Pt", "Pt", "Pt", "Pt", "Pt", "Pt", "Pt", "Pt", "Pt", "Pt", "Pt", "Pt", "Pt", "Pt", "Pt", "Pt", "Pt", "Pt", "Pt", "Pt", "Pt", "Pt", "Pt", "Pt", "Pt", "Pt", "Pt", "Pt", "Pt", "Pt", "Pt", "Pt", "Pt", "Pt", "Pt", "Pt"], "cell": [[7.8796, 0.0, 0.0], [0.0, 8.809661, 0.0], [1.9699, 1.321449, 20.163874]], "positions": [[4.418016, 8.883712, 15.561866], [6.390155, 1.961171, 16.811148], [4.420213, 3.710199, 17.423455], [4.421241, 9.847483, 18.411786], [6.385304, 2.866302, 19.325382], [0.487303, 7.729831, 0.023831], [2.45046, 0.700538, 0.923445], [4.399968, 2.517233, 1.80712], [4.426684, 8.655042, 2.786913], [2.450455, 1.556652, 3.500575], [2.449469, 7.834221, 4.622783], [2.449221, 1.715904, 14.345432], [4.417763, 3.469886, 13.749087], [2.447501, 5.219262, 12.746864], [2.447553, 2.641934, 11.844158], [4.416968, 4.414275, 10.999211], [8.363787, 1.787251, 10.080721], [2.448237, 3.559363, 9.221871], [4.422922, 5.309806, 8.366526], [4.395662, 2.736716, 7.427724], [2.448668, 4.485781, 6.444617], [2.448908, 1.960026, 5.879196], [6.391068, 4.492436, 15.571381], [8.359481, 6.363754, 16.808989], [6.388277, 8.118016, 17.419496], [6.388755, 5.43918, 18.411845], [8.360354, 7.273007, 19.315913], [2.450685, 3.320606, 0.023661], [4.414288, 5.095345, 0.884065], [6.390363, 6.923487, 1.791281], [6.390314, 4.252157, 2.765162], [4.422357, 5.991371, 3.396695], [4.397684, 3.453438, 4.647833], [4.416482, 6.131763, 14.337486], [6.389593, 7.879257, 13.731131], [4.416979, 9.624798, 12.725943], [4.417029, 7.05361, 11.831557], [6.388081, 8.82233, 10.967284], [2.447769, 6.188483, 10.099765], [4.418831, 7.963657, 9.189042], [6.388293, 0.921126, 8.336382], [6.388152, 7.170214, 7.460013], [4.352541, 8.934394, 6.400814], [4.432499, 6.257563, 5.865811], [8.358963, 8.892899, 15.570386], [2.451748, 1.959486, 16.813182], [8.360065, 3.711143, 17.430155], [8.359907, 9.845684, 18.415413], [2.455779, 2.866774, 19.326038], [4.41406, 7.729947, 0.023779], [6.390619, 0.694295, 0.887212], [0.501298, 2.517413, 1.807737], [0.47386, 8.65514, 2.787347], [6.389904, 1.622135, 3.383741], [6.389409, 7.908683, 4.649292], [6.386206, 1.716672, 14.342796], [8.358047, 3.467991, 13.74982], [6.388318, 5.215245, 12.743341], [6.388164, 2.640319, 11.835639], [8.358619, 4.41444, 10.999039], [4.41204, 1.787045, 10.081187], [6.387943, 3.540763, 9.200908], [8.353216, 5.309959, 8.366229], [8.381119, 2.737057, 7.42721], [6.388273, 4.495309, 6.464471], [6.388453, 1.828313, 5.849126], [2.4466, 4.49254, 15.574764], [4.422096, 6.359528, 16.806356], [2.452034, 8.117146, 17.421589], [2.452569, 5.439713, 18.410975], [4.420701, 7.274269, 19.313566], [6.390506, 3.323299, 0.023656], [0.487038, 5.095081, 0.883898], [2.450573, 6.922359, 1.796544], [2.450624, 4.234941, 2.79287], [0.478859, 5.991202, 3.396603], [0.501933, 3.453012, 4.647718], [8.358817, 6.130497, 14.340147], [2.446384, 7.880594, 13.728223], [8.358422, 9.625552, 12.727612], [8.35854, 7.054136, 11.83292], [2.447639, 8.82618, 10.948525], [6.388245, 6.183531, 10.097989], [8.357333, 7.9636, 9.188871], [2.448328, 0.923925, 8.288635], [2.448604, 7.127126, 7.460067], [8.42457, 8.934398, 6.400639], [8.34393, 6.257572, 5.86573]]}}, {"cell": "Σ5(210) tilt boundary with one Ru", "site": "in place of one Pt, 0.1 Å from site 2, 10 neighbours at 2.41–2.87 Å and the next at 3.75", "energy_from_the_grain_eV": -0.003, "k_mesh": [4, 4, 2], "energy_eV": -1096582.6869515574, "stress_GPa": [[5.5846, 0.0055, -0.0008], [0.0055, 4.1443, 0.0477], [-0.0008, 0.0477, -1.1939]], "total_site_moment_bohr_magnetons": 0.0, "start_made_by": "relaxation in the learned potential PET-OMat", "start_angstrom": {"symbols": ["Pt", "Pt", "Pt", "Pt", "Pt", "Pt", "Pt", "Pt", "Pt", "Pt", "Pt", "Pt", "Pt", "Pt", "Pt", "Pt", "Pt", "Pt", "Pt", "Pt", "Pt", "Pt", "Pt", "Pt", "Pt", "Pt", "Pt", "Pt", "Pt", "Pt", "Pt", "Pt", "Pt", "Pt", "Pt", "Pt", "Pt", "Pt", "Pt", "Pt", "Pt", "Pt", "Pt", "Pt", "Pt", "Pt", "Pt", "Pt", "Pt", "Pt", "Pt", "Pt", "Pt", "Pt", "Pt", "Pt", "Pt", "Pt", "Pt", "Pt", "Pt", "Pt", "Pt", "Pt", "Pt", "Pt", "Pt", "Ru", "Pt", "Pt", "Pt", "Pt", "Pt", "Pt", "Pt", "Pt", "Pt", "Pt", "Pt", "Pt", "Pt", "Pt", "Pt", "Pt", "Pt", "Pt", "Pt", "Pt"], "cell": [[7.8796, 0.0, 0.0], [0.0, 8.809661, 0.0], [1.9699, 1.321449, 20.163874]], "positions": [[4.417747, 8.846135, 15.577159], [6.401786, 1.912759, 16.815722], [4.422451, 3.687974, 17.394854], [4.422698, 9.841257, 18.411491], [6.390116, 2.860446, 19.318849], [0.484036, 7.701732, -0.001063], [2.453432, 0.660708, 0.885714], [4.41717, 2.49499, 1.799459], [4.423136, 8.622693, 2.770426], [2.453527, 1.55787, 3.398271], [2.448114, 7.867782, 4.629084], [2.451626, 1.758604, 14.345584], [4.415832, 3.521609, 13.772587], [2.466245, 5.244679, 12.75533], [2.455481, 2.670963, 11.844367], [4.416132, 4.437962, 10.991208], [8.356192, 1.805069, 10.101556], [2.447572, 3.577467, 9.214102], [4.416932, 5.344878, 8.356441], [4.417511, 2.769678, 7.459893], [2.44549, 4.515281, 6.45506], [2.44624, 1.863216, 5.856536], [6.365277, 4.556091, 15.600231], [8.363261, 6.341448, 16.793826], [6.339926, 8.039565, 17.393072], [6.356089, 5.427966, 18.384876], [8.362744, 7.243806, 19.295061], [2.453351, 3.294899, 0.032205], [4.421895, 5.067253, 0.871103], [6.392818, 6.900007, 1.770889], [6.392612, 4.218854, 2.762639], [4.427968, 5.974996, 3.385617], [4.421334, 3.467794, 4.627001], [4.415988, 6.216158, 14.414641], [6.406053, 7.909038, 13.733835], [4.416106, 9.651914, 12.747845], [4.416466, 7.072704, 11.859267], [6.380876, 8.843285, 10.986985], [2.450207, 6.20931, 10.107177], [4.416823, 7.981383, 9.206952], [6.386496, 0.938138, 8.353716], [6.386159, 7.172002, 7.460046], [4.417371, 8.918598, 6.445028], [4.416126, 6.261637, 5.850238], [8.358261, 8.911312, 15.593731], [2.444972, 1.912566, 16.815504], [8.362066, 3.681354, 17.428168], [8.362354, 9.806658, 18.408239], [2.456373, 2.860589, 19.318878], [4.422074, 7.701337, -0.001122], [6.393265, 0.673891, 0.87239], [0.488668, 2.494898, 1.799628], [0.481604, 8.623161, 2.770421], [6.392862, 1.56517, 3.388622], [6.388984, 7.864603, 4.621354], [6.378832, 1.758405, 14.345993], [8.355667, 3.496513, 13.742988], [6.365802, 5.244724, 12.755447], [6.377117, 2.67087, 11.844746], [8.355763, 4.43442, 10.993761], [4.416744, 1.803871, 10.096928], [6.385242, 3.577301, 9.214782], [8.356069, 5.344699, 8.362012], [8.355781, 2.768736, 7.462311], [6.387575, 4.515367, 6.45592], [6.386673, 1.861898, 5.851305], [2.47131, 4.555219, 15.601147], [4.422362, 6.249255, 16.828993], [2.503788, 8.039886, 17.394586], [2.489709, 5.428243, 18.385276], [4.422879, 7.250454, 19.281906], [6.393444, 3.307189, -0.007234], [0.48501, 5.06762, 0.872139], [2.452707, 6.892057, 1.775166], [2.452162, 4.224467, 2.786397], [0.478598, 5.975697, 3.387568], [0.476649, 3.468241, 4.627614], [8.355338, 6.132996, 14.327823], [2.426647, 7.908753, 13.733315], [8.35584, 9.660156, 12.742636], [8.356099, 7.07177, 11.839086], [2.451484, 8.84293, 10.987409], [6.382666, 6.20937, 10.107627], [8.355833, 7.98135, 9.214895], [2.447037, 0.937661, 8.356125], [2.447053, 7.171466, 7.461419], [8.355848, 8.918423, 6.453165], [8.356078, 6.263329, 5.853254]]}, "relaxed_by_dft_angstrom": {"symbols": ["Pt", "Pt", "Pt", "Pt", "Pt", "Pt", "Pt", "Pt", "Pt", "Pt", "Pt", "Pt", "Pt", "Pt", "Pt", "Pt", "Pt", "Pt", "Pt", "Pt", "Pt", "Pt", "Pt", "Pt", "Pt", "Pt", "Pt", "Pt", "Pt", "Pt", "Pt", "Pt", "Pt", "Pt", "Pt", "Pt", "Pt", "Pt", "Pt", "Pt", "Pt", "Pt", "Pt", "Pt", "Pt", "Pt", "Pt", "Pt", "Pt", "Pt", "Pt", "Pt", "Pt", "Pt", "Pt", "Pt", "Pt", "Pt", "Pt", "Pt", "Pt", "Pt", "Pt", "Pt", "Pt", "Pt", "Pt", "Ru", "Pt", "Pt", "Pt", "Pt", "Pt", "Pt", "Pt", "Pt", "Pt", "Pt", "Pt", "Pt", "Pt", "Pt", "Pt", "Pt", "Pt", "Pt", "Pt", "Pt"], "cell": [[7.8796, 0.0, 0.0], [0.0, 8.809661, 0.0], [1.9699, 1.321449, 20.163874]], "positions": [[4.419245, 8.832441, 15.566987], [6.399397, 1.906972, 16.817761], [4.42126, 3.6851, 17.397549], [4.422238, 9.835127, 18.410623], [6.391381, 2.85828, 19.315334], [0.483239, 7.70202, 0.002898], [2.452279, 0.666622, 0.882959], [4.420148, 2.494536, 1.798553], [4.42319, 8.626528, 2.772966], [2.452217, 1.561281, 3.394914], [2.449007, 7.871995, 4.631599], [2.448242, 1.756838, 14.3471], [4.417047, 3.51498, 13.778563], [2.465461, 5.238968, 12.754914], [2.454951, 2.665938, 11.842722], [4.416498, 4.433871, 10.992077], [8.3562, 1.804124, 10.097262], [2.449436, 3.579106, 9.211272], [4.417837, 5.348593, 8.3574], [4.417002, 2.776867, 7.454889], [2.445536, 4.522704, 6.453208], [2.446715, 1.870868, 5.85465], [6.370194, 4.549361, 15.605772], [8.362093, 6.334627, 16.802828], [6.337169, 8.038835, 17.385279], [6.357268, 5.425987, 18.383434], [8.362088, 7.2428, 19.301024], [2.452307, 3.295247, 0.030928], [4.418368, 5.067261, 0.874088], [6.392542, 6.902, 1.776892], [6.392216, 4.224811, 2.76314], [4.423253, 5.981764, 3.38582], [4.424409, 3.473107, 4.624249], [4.416386, 6.200004, 14.408889], [6.403655, 7.907803, 13.732041], [4.416881, 9.653942, 12.747934], [4.416798, 7.067765, 11.860939], [6.380697, 8.840751, 10.986584], [2.450293, 6.208344, 10.107603], [4.417171, 7.981917, 9.209037], [6.38487, 0.94163, 8.35442], [6.385701, 7.177496, 7.461184], [4.416503, 8.925399, 6.445991], [4.416778, 6.266721, 5.851223], [8.358544, 8.89789, 15.589363], [2.445634, 1.906546, 16.81782], [8.361273, 3.671877, 17.42886], [8.361778, 9.796207, 18.408466], [2.452839, 2.858211, 19.315335], [4.421465, 7.701813, 0.00301], [6.392148, 0.672622, 0.872059], [0.484631, 2.494883, 1.798708], [0.480427, 8.626951, 2.772415], [6.392385, 1.570609, 3.387929], [6.390205, 7.875079, 4.62751], [6.384853, 1.756857, 14.34713], [8.356585, 3.498778, 13.738349], [6.368114, 5.238986, 12.755188], [6.378196, 2.666139, 11.84286], [8.356415, 4.429989, 10.99241], [4.416958, 1.805078, 10.094517], [6.384005, 3.578754, 9.211078], [8.355383, 5.348456, 8.365], [8.35694, 2.775164, 7.460212], [6.388763, 4.52126, 6.452242], [6.387178, 1.86643, 5.852253], [2.467436, 4.547944, 15.605581], [4.421754, 6.251229, 16.817391], [2.505036, 8.038879, 17.386213], [2.486472, 5.426026, 18.384212], [4.422088, 7.247334, 19.276911], [6.3923, 3.309947, -0.000572], [0.486541, 5.067951, 0.875762], [2.452145, 6.899482, 1.775459], [2.451445, 4.224785, 2.785803], [0.481996, 5.982512, 3.389532], [0.475212, 3.474564, 4.626997], [8.356817, 6.131021, 14.335394], [2.430577, 7.90829, 13.731653], [8.356426, 9.657533, 12.740483], [8.356376, 7.067027, 11.843458], [2.452516, 8.840389, 10.986695], [6.383032, 6.208326, 10.108077], [8.356135, 7.98286, 9.217182], [2.448732, 0.94118, 8.356108], [2.448369, 7.176265, 7.462895], [8.357667, 8.9256, 6.456979], [8.356745, 6.270419, 5.856772]]}}, {"cell": "Σ5(210) tilt boundary with one Ru", "site": "in place of one Pt, 0.1 Å from site 6, 12 neighbours at 2.65–2.87 Å and the next at 3.90", "energy_from_the_grain_eV": 0.057, "k_mesh": [4, 4, 2], "energy_eV": -1096582.6267522331, "stress_GPa": [[5.4829, 0.0032, -0.001], [0.0032, 4.0095, -0.1005], [-0.001, -0.1005, -1.1794]], "total_site_moment_bohr_magnetons": 0.0, "start_made_by": "relaxation in the learned potential PET-OMat", "start_angstrom": {"symbols": ["Pt", "Pt", "Pt", "Pt", "Pt", "Pt", "Pt", "Pt", "Pt", "Pt", "Pt", "Pt", "Pt", "Pt", "Pt", "Pt", "Pt", "Pt", "Pt", "Ru", "Pt", "Pt", "Pt", "Pt", "Pt", "Pt", "Pt", "Pt", "Pt", "Pt", "Pt", "Pt", "Pt", "Pt", "Pt", "Pt", "Pt", "Pt", "Pt", "Pt", "Pt", "Pt", "Pt", "Pt", "Pt", "Pt", "Pt", "Pt", "Pt", "Pt", "Pt", "Pt", "Pt", "Pt", "Pt", "Pt", "Pt", "Pt", "Pt", "Pt", "Pt", "Pt", "Pt", "Pt", "Pt", "Pt", "Pt", "Pt", "Pt", "Pt", "Pt", "Pt", "Pt", "Pt", "Pt", "Pt", "Pt", "Pt", "Pt", "Pt", "Pt", "Pt", "Pt", "Pt", "Pt", "Pt", "Pt", "Pt"], "cell": [[7.8796, 0.0, 0.0], [0.0, 8.809661, 0.0], [1.9699, 1.321449, 20.163874]], "positions": [[4.418159, 8.90511, 15.572794], [6.392794, 1.973424, 16.799957], [4.42194, 3.724813, 17.421104], [4.421692, 9.856022, 18.407647], [6.392718, 2.875018, 19.313173], [0.482369, 7.732642, 0.020088], [2.453797, 0.697752, 0.882551], [4.421698, 2.531644, 1.795719], [4.42204, 8.659355, 2.775376], [2.448246, 1.602592, 3.388262], [2.453997, 7.903644, 4.643556], [2.446952, 1.713692, 14.334913], [4.416525, 3.467392, 13.749615], [2.449859, 5.21263, 12.745353], [2.446059, 2.638722, 11.830231], [4.416627, 4.401194, 10.997606], [8.356768, 1.777761, 10.076056], [2.467676, 3.53062, 9.184922], [4.417232, 5.264866, 8.344785], [4.417106, 2.698728, 7.445868], [2.494278, 4.477694, 6.488335], [2.464032, 1.852225, 5.855172], [6.389247, 4.503885, 15.572854], [8.363596, 6.375198, 16.804618], [6.393635, 8.129543, 17.417983], [6.392254, 5.451992, 18.413357], [8.362453, 7.280101, 19.315787], [2.452165, 3.329495, 0.02365], [4.42315, 5.102057, 0.890269], [6.389579, 6.931834, 1.79425], [6.389192, 4.253807, 2.797469], [4.421775, 5.998497, 3.39642], [4.418415, 3.449668, 4.676448], [4.41616, 6.129537, 14.346366], [6.383711, 7.877675, 13.726116], [4.416249, 9.628059, 12.712555], [4.416398, 7.042058, 11.841361], [6.382349, 8.809803, 10.963339], [2.455136, 6.158384, 10.098588], [4.417074, 7.93103, 9.213767], [6.364502, 0.918606, 8.33976], [6.389427, 7.139117, 7.470486], [4.416998, 8.917438, 6.482596], [4.417381, 6.272325, 5.854667], [8.357161, 8.899414, 15.560412], [2.45316, 1.975154, 16.800945], [8.361263, 3.722895, 17.421842], [8.362424, 9.85533, 18.405981], [2.45253, 2.874863, 19.315879], [4.422853, 7.731573, 0.016387], [6.39158, 0.697686, 0.882728], [0.482238, 2.53452, 1.797119], [0.481491, 8.661221, 2.780916], [6.395729, 1.603386, 3.388237], [6.384554, 7.905003, 4.644648], [6.385137, 1.713353, 14.333917], [8.356263, 3.469131, 13.740187], [6.383093, 5.212818, 12.74493], [6.387561, 2.638621, 11.830019], [8.356697, 4.400083, 10.983494], [4.417102, 1.794192, 10.057167], [6.366696, 3.530499, 9.185047], [8.357315, 5.301812, 8.362097], [8.35704, 2.734972, 7.450966], [6.340377, 4.477048, 6.488563], [6.369895, 1.851198, 5.855121], [2.445742, 4.505627, 15.573589], [4.422262, 6.379057, 16.810201], [2.449911, 8.130915, 17.417952], [2.451907, 5.451636, 18.414219], [4.422512, 7.281138, 19.318799], [6.392721, 3.329158, 0.023861], [0.482309, 5.104029, 0.890482], [2.454243, 6.932029, 1.794976], [2.45324, 4.253483, 2.797281], [0.482011, 6.021773, 3.395362], [0.478563, 3.53027, 4.667918], [8.355503, 6.131196, 14.336858], [2.449184, 7.877746, 13.727365], [8.356586, 9.619363, 12.717368], [8.35696, 7.036922, 11.828242], [2.450989, 8.810317, 10.963032], [6.379192, 6.158436, 10.098391], [8.356839, 7.956388, 9.20527], [2.46989, 0.918853, 8.33979], [2.44568, 7.139446, 7.470626], [8.357578, 8.892852, 6.459362], [8.357277, 6.226421, 5.863896]]}, "relaxed_by_dft_angstrom": {"symbols": ["Pt", "Pt", "Pt", "Pt", "Pt", "Pt", "Pt", "Pt", "Pt", "Pt", "Pt", "Pt", "Pt", "Pt", "Pt", "Pt", "Pt", "Pt", "Pt", "Ru", "Pt", "Pt", "Pt", "Pt", "Pt", "Pt", "Pt", "Pt", "Pt", "Pt", "Pt", "Pt", "Pt", "Pt", "Pt", "Pt", "Pt", "Pt", "Pt", "Pt", "Pt", "Pt", "Pt", "Pt", "Pt", "Pt", "Pt", "Pt", "Pt", "Pt", "Pt", "Pt", "Pt", "Pt", "Pt", "Pt", "Pt", "Pt", "Pt", "Pt", "Pt", "Pt", "Pt", "Pt", "Pt", "Pt", "Pt", "Pt", "Pt", "Pt", "Pt", "Pt", "Pt", "Pt", "Pt", "Pt", "Pt", "Pt", "Pt", "Pt", "Pt", "Pt", "Pt", "Pt", "Pt", "Pt", "Pt", "Pt"], "cell": [[7.8796, 0.0, 0.0], [0.0, 8.809661, 0.0], [1.9699, 1.321449, 20.163874]], "positions": [[4.419104, 8.897385, 15.570702], [6.389211, 1.969704, 16.801339], [4.422221, 3.723562, 17.423037], [4.42096, 9.854295, 18.406859], [6.392328, 2.876108, 19.313401], [0.481702, 7.734948, 0.016708], [2.452885, 0.699925, 0.882724], [4.421696, 2.530835, 1.796114], [4.421459, 8.658978, 2.773215], [2.445082, 1.600712, 3.389307], [2.453616, 7.894387, 4.634857], [2.448705, 1.70635, 14.335665], [4.416561, 3.463473, 13.752591], [2.448762, 5.209838, 12.749147], [2.448516, 2.638093, 11.830282], [4.417054, 4.4047, 11.001819], [8.357134, 1.781553, 10.077005], [2.469347, 3.532926, 9.186417], [4.417438, 5.266144, 8.347664], [4.417544, 2.704231, 7.444201], [2.482403, 4.488107, 6.492723], [2.470777, 1.857349, 5.854844], [6.391395, 4.496768, 15.571814], [8.362146, 6.369681, 16.807559], [6.394044, 8.127528, 17.41647], [6.391586, 5.452344, 18.414088], [8.362509, 7.281215, 19.315007], [2.450901, 3.332573, 0.023859], [4.422515, 5.103053, 0.89133], [6.390433, 6.931657, 1.790884], [6.390526, 4.252879, 2.802332], [4.422042, 6.000833, 3.396584], [4.418713, 3.457893, 4.673773], [4.417553, 6.126887, 14.346055], [6.385189, 7.873241, 13.724024], [4.41708, 9.621444, 12.715292], [4.417193, 7.038872, 11.839771], [6.384244, 8.810961, 10.96246], [2.451999, 6.16031, 10.099518], [4.41709, 7.933007, 9.211705], [6.366025, 0.923126, 8.337445], [6.384057, 7.145158, 7.470277], [4.417321, 8.917497, 6.47284], [4.416991, 6.266629, 5.858001], [8.358349, 8.887858, 15.552317], [2.455043, 1.973275, 16.801682], [8.359935, 3.718756, 17.422895], [8.362415, 9.854167, 18.402491], [2.45112, 2.875798, 19.315358], [4.422035, 7.732386, 0.014009], [6.390449, 0.699665, 0.882593], [0.482027, 2.535694, 1.797314], [0.481154, 8.660121, 2.779204], [6.398359, 1.600811, 3.389626], [6.384552, 7.893499, 4.634735], [6.385398, 1.708051, 14.334827], [8.358092, 3.463196, 13.74292], [6.385556, 5.209611, 12.748757], [6.385719, 2.638059, 11.829902], [8.356832, 4.399169, 10.985628], [4.416957, 1.792035, 10.06292], [6.365021, 3.5329, 9.186333], [8.356928, 5.305177, 8.3649], [8.357115, 2.738484, 7.447506], [6.352597, 4.488175, 6.492284], [6.363422, 1.856911, 5.8549], [2.446501, 4.499946, 15.574279], [4.421894, 6.375589, 16.810946], [2.448161, 8.128339, 17.414526], [2.452054, 5.45118, 18.41379], [4.420765, 7.281916, 19.317531], [6.392853, 3.33211, 0.023231], [0.481253, 5.10634, 0.892221], [2.452978, 6.93177, 1.791982], [2.45212, 4.253034, 2.802362], [0.481905, 6.021676, 3.39901], [0.479262, 3.531451, 4.670146], [8.356369, 6.12583, 14.339635], [2.449581, 7.872305, 13.723841], [8.356957, 9.620014, 12.717749], [8.356834, 7.03705, 11.831716], [2.449651, 8.810667, 10.962639], [6.382366, 6.160415, 10.099556], [8.356938, 7.958297, 9.204464], [2.468192, 0.923042, 8.337466], [2.450642, 7.145206, 7.470297], [8.357211, 8.903962, 6.455765], [8.357048, 6.248378, 5.869265]]}}, {"cell": "Σ5(210) tilt boundary with one Ru", "site": "interstitial, 10 neighbours at 2.45–2.82 Å and the next at 3.58", "energy_from_the_grain_eV": 0.244, "k_mesh": [4, 4, 2], "energy_eV": -1109119.1248007945, "stress_GPa": [[2.6743, 0.0002, -0.0026], [0.0002, 1.2766, 0.0532], [-0.0026, 0.0532, -4.0945]], "total_site_moment_bohr_magnetons": 0.0, "start_made_by": "relaxation in the learned potential PET-OMat", "start_angstrom": {"symbols": ["Pt", "Pt", "Pt", "Pt", "Pt", "Pt", "Pt", "Pt", "Pt", "Pt", "Pt", "Pt", "Pt", "Pt", "Pt", "Pt", "Pt", "Pt", "Pt", "Pt", "Pt", "Pt", "Pt", "Pt", "Pt", "Pt", "Pt", "Pt", "Pt", "Pt", "Pt", "Pt", "Pt", "Pt", "Pt", "Pt", "Pt", "Pt", "Pt", "Pt", "Pt", "Pt", "Pt", "Pt", "Pt", "Pt", "Pt", "Pt", "Pt", "Pt", "Pt", "Pt", "Pt", "Pt", "Pt", "Pt", "Pt", "Pt", "Pt", "Pt", "Pt", "Pt", "Pt", "Pt", "Pt", "Pt", "Pt", "Pt", "Pt", "Pt", "Pt", "Pt", "Pt", "Pt", "Pt", "Pt", "Pt", "Pt", "Pt", "Pt", "Pt", "Pt", "Pt", "Pt", "Pt", "Pt", "Pt", "Pt", "Ru"], "cell": [[7.8796, 0.0, 0.0], [0.0, 8.809661, 0.0], [1.9699, 1.321449, 20.163874]], "positions": [[4.484502, 8.869844, 15.638916], [6.3909, 2.018564, 16.832137], [4.480428, 3.905648, 17.387875], [4.399185, 10.064551, 18.496029], [6.390956, 3.042179, 19.318131], [0.483426, 7.860167, 0.092634], [2.477826, 0.831299, 0.947419], [4.420489, 2.676153, 1.8299], [4.418986, 8.816487, 2.858246], [2.433918, 1.769401, 3.412083], [2.44791, 7.875548, 4.632376], [2.442993, 1.564629, 14.411623], [4.372478, 3.346955, 13.669971], [2.445569, 5.142491, 12.689019], [2.445708, 2.517213, 11.851658], [4.417187, 4.270555, 10.938911], [8.357431, 1.656212, 10.08634], [2.446549, 3.424757, 9.204529], [4.417058, 5.213925, 8.337592], [4.417856, 2.642794, 7.455133], [2.447288, 4.385517, 6.47011], [2.450677, 1.727564, 5.869451], [6.386855, 4.210939, 15.382169], [8.738327, 6.447138, 16.78288], [6.394044, 8.330407, 17.748234], [6.392171, 5.630062, 18.343072], [8.39756, 7.388783, 19.318583], [2.483185, 3.437148, 0.059763], [4.422345, 5.23688, 0.866353], [6.390007, 7.060276, 1.805726], [6.38964, 4.407562, 2.804206], [4.422754, 6.141347, 3.379928], [4.414809, 3.480513, 4.645697], [4.423314, 6.042999, 14.290033], [6.383034, 7.816337, 13.482639], [4.384168, 9.511291, 12.722172], [4.394093, 6.91943, 11.75637], [6.385296, 8.702911, 10.923387], [2.446421, 6.057028, 10.050325], [4.416878, 7.85091, 9.16901], [6.386768, 0.81075, 8.323436], [6.385187, 7.051786, 7.429512], [4.421389, 8.792851, 6.440375], [4.410866, 6.128752, 5.845144], [8.283064, 8.854571, 15.626534], [2.458336, 2.191768, 16.832767], [8.302832, 3.89818, 17.389915], [8.384618, 10.068692, 18.494824], [2.454598, 2.959488, 19.385583], [4.421419, 7.892856, 0.109731], [6.367137, 0.83047, 0.94222], [0.483356, 2.664126, 1.808945], [0.483567, 8.80726, 2.824085], [6.408906, 1.76366, 3.399963], [6.389636, 7.871051, 4.62855], [6.384777, 1.610231, 14.345724], [8.397976, 3.34805, 13.669983], [6.38478, 5.08194, 12.659714], [6.384834, 2.501358, 11.832965], [8.353737, 4.269931, 10.94122], [4.413996, 1.655448, 10.08639], [6.385617, 3.423311, 9.193382], [8.355458, 5.210615, 8.343228], [8.354943, 2.642096, 7.452189], [6.386185, 4.393393, 6.460612], [6.382389, 1.743343, 5.85179], [2.443951, 4.436138, 15.437032], [4.027361, 6.451894, 16.776812], [2.444268, 8.433204, 17.504237], [2.449693, 5.45756, 18.581927], [4.386379, 7.386452, 19.312954], [6.361998, 3.435828, 0.062014], [0.48339, 5.228808, 0.916462], [2.453548, 7.058572, 1.805824], [2.453423, 4.409358, 2.802927], [0.481035, 6.151824, 3.395372], [0.481422, 3.490874, 4.646998], [8.345527, 6.04491, 14.292135], [2.446443, 7.776457, 13.714628], [8.385211, 9.510971, 12.721], [8.376918, 6.918749, 11.757218], [2.445326, 8.696724, 10.94609], [6.385594, 6.060732, 10.055801], [8.355318, 7.849909, 9.169384], [2.445972, 0.810624, 8.343965], [2.448137, 7.058604, 7.434455], [8.352239, 8.796623, 6.442223], [8.362373, 6.13219, 5.857607], [6.382625, 6.845372, 15.798979]]}, "relaxed_by_dft_angstrom": {"symbols": ["Pt", "Pt", "Pt", "Pt", "Pt", "Pt", "Pt", "Pt", "Pt", "Pt", "Pt", "Pt", "Pt", "Pt", "Pt", "Pt", "Pt", "Pt", "Pt", "Pt", "Pt", "Pt", "Pt", "Pt", "Pt", "Pt", "Pt", "Pt", "Pt", "Pt", "Pt", "Pt", "Pt", "Pt", "Pt", "Pt", "Pt", "Pt", "Pt", "Pt", "Pt", "Pt", "Pt", "Pt", "Pt", "Pt", "Pt", "Pt", "Pt", "Pt", "Pt", "Pt", "Pt", "Pt", "Pt", "Pt", "Pt", "Pt", "Pt", "Pt", "Pt", "Pt", "Pt", "Pt", "Pt", "Pt", "Pt", "Pt", "Pt", "Pt", "Pt", "Pt", "Pt", "Pt", "Pt", "Pt", "Pt", "Pt", "Pt", "Pt", "Pt", "Pt", "Pt", "Pt", "Pt", "Pt", "Pt", "Pt", "Ru"], "cell": [[7.8796, 0.0, 0.0], [0.0, 8.809661, 0.0], [1.9699, 1.321449, 20.163874]], "positions": [[4.483863, 8.872697, 15.617317], [6.391741, 2.004211, 16.835811], [4.483549, 3.878496, 17.386198], [4.395067, 10.04734, 18.493989], [6.389467, 3.031096, 19.326673], [0.481919, 7.847423, 0.086161], [2.475103, 0.825168, 0.953475], [4.420705, 2.67639, 1.833128], [4.418307, 8.815286, 2.844803], [2.438046, 1.772487, 3.416012], [2.449563, 7.873903, 4.627579], [2.444827, 1.60527, 14.427044], [4.376966, 3.361273, 13.673534], [2.446614, 5.14785, 12.702546], [2.446466, 2.529051, 11.847951], [4.413608, 4.280395, 10.943783], [8.360974, 1.661866, 10.089667], [2.445742, 3.430163, 9.193691], [4.418008, 5.216447, 8.337271], [4.421362, 2.64151, 7.453453], [2.446558, 4.381499, 6.463737], [2.450011, 1.72684, 5.876503], [6.386409, 4.238969, 15.385685], [8.728743, 6.430446, 16.794981], [6.391852, 8.320445, 17.741515], [6.389947, 5.608756, 18.328494], [8.393941, 7.375813, 19.319683], [2.47908, 3.426008, 0.06214], [4.420527, 5.227008, 0.864171], [6.392393, 7.058555, 1.800034], [6.386711, 4.410548, 2.794814], [4.424287, 6.142512, 3.378104], [4.415817, 3.481284, 4.644141], [4.425907, 6.06495, 14.289906], [6.385507, 7.837121, 13.483332], [4.37852, 9.523848, 12.728136], [4.382522, 6.932305, 11.75916], [6.385735, 8.711865, 10.931249], [2.446025, 6.057993, 10.048737], [4.415473, 7.852458, 9.168428], [6.385823, 0.80733, 8.334792], [6.383796, 7.049705, 7.427828], [4.421287, 8.788408, 6.434498], [4.410103, 6.125029, 5.847637], [8.289934, 8.861877, 15.605057], [2.45119, 2.180639, 16.857845], [8.296118, 3.875623, 17.387591], [8.386948, 10.049135, 18.495178], [2.453484, 2.946325, 19.409981], [4.420597, 7.884115, 0.099032], [6.368002, 0.825367, 0.949859], [0.482405, 2.667596, 1.821407], [0.48403, 8.80936, 2.831246], [6.404826, 1.76496, 3.406864], [6.388542, 7.865078, 4.621922], [6.385507, 1.634575, 14.34033], [8.394649, 3.361765, 13.673452], [6.385032, 5.100366, 12.659148], [6.385195, 2.513307, 11.82931], [8.357587, 4.27949, 10.94591], [4.410501, 1.662257, 10.089552], [6.386188, 3.428441, 9.192492], [8.353674, 5.212935, 8.341007], [8.351383, 2.638683, 7.44943], [6.387265, 4.386388, 6.453069], [6.382821, 1.732047, 5.862319], [2.447058, 4.437242, 15.442741], [4.04444, 6.433666, 16.793961], [2.446411, 8.409609, 17.474166], [2.449252, 5.423519, 18.561912], [4.387702, 7.375807, 19.318362], [6.362693, 3.424527, 0.062779], [0.481681, 5.224112, 0.905584], [2.449894, 7.057259, 1.802791], [2.455252, 4.414177, 2.794927], [0.47847, 6.147501, 3.394616], [0.482785, 3.499411, 4.640242], [8.346296, 6.06366, 14.289341], [2.446685, 7.80699, 13.736574], [8.392792, 9.523973, 12.726383], [8.388677, 6.93153, 11.758282], [2.445819, 8.702063, 10.945316], [6.385536, 6.068854, 10.058022], [8.356476, 7.851821, 9.166827], [2.446149, 0.812416, 8.344634], [2.449146, 7.056429, 7.430644], [8.352303, 8.790647, 6.434596], [8.362263, 6.130918, 5.860222], [6.386214, 6.838294, 15.792739]]}}, {"cell": "clean Σ9(221) tilt boundary", "k_mesh": [4, 4, 2], "energy_eV": -1203525.8249037806, "stress_GPa": [[3.3946, -0.0, -0.0], [-0.0, 2.3259, 0.1208], [-0.0, 0.1208, -1.2792]], "total_site_moment_bohr_magnetons": 0.0, "start_made_by": "relaxation in the learned potential PET-OMat", "start_angstrom": {"symbols": ["Pt", "Pt", "Pt", "Pt", "Pt", "Pt", "Pt", "Pt", "Pt", "Pt", "Pt", "Pt", "Pt", "Pt", "Pt", "Pt", "Pt", "Pt", "Pt", "Pt", "Pt", "Pt", "Pt", "Pt", "Pt", "Pt", "Pt", "Pt", "Pt", "Pt", "Pt", "Pt", "Pt", "Pt", "Pt", "Pt", "Pt", "Pt", "Pt", "Pt", "Pt", "Pt", "Pt", "Pt", "Pt", "Pt", "Pt", "Pt", "Pt", "Pt", "Pt", "Pt", "Pt", "Pt", "Pt", "Pt", "Pt", "Pt", "Pt", "Pt", "Pt", "Pt", "Pt", "Pt", "Pt", "Pt", "Pt", "Pt", "Pt", "Pt", "Pt", "Pt", "Pt", "Pt", "Pt", "Pt", "Pt", "Pt", "Pt", "Pt", "Pt", "Pt", "Pt", "Pt", "Pt", "Pt", "Pt", "Pt", "Pt", "Pt", "Pt", "Pt", "Pt", "Pt", "Pt", "Pt"], "cell": [[8.357578, -0.0, -0.0], [-0.0, 8.357578, -0.0], [0.0, -0.835758, 21.700238]], "positions": [[0.687233, 4.968288, 16.364785], [2.080163, 0.817056, 17.518938], [0.687233, 3.093377, 18.173391], [2.080163, 5.440417, 18.677649], [0.687233, -0.65236, 19.332204], [2.080163, 1.646918, 20.132494], [0.687233, 4.044079, 20.742742], [2.080163, 6.387118, 21.317211], [0.687233, 1.113119, 0.409642], [2.080163, 3.456158, 0.984111], [0.687233, 5.853319, 1.594359], [2.080163, 8.152597, 2.394649], [0.687233, 2.059821, 3.049204], [2.080163, 4.40686, 3.553462], [0.687233, 6.683182, 4.207915], [2.080163, 2.531949, 5.362068], [2.080163, 7.262632, 15.732146], [0.687233, 1.244306, 15.19602], [2.080163, 3.504013, 14.542173], [0.687233, 5.818249, 13.769785], [2.080163, -0.184557, 13.14174], [0.687233, 2.145994, 12.554243], [2.080163, 4.441418, 11.825982], [0.687233, 6.758152, 11.163267], [2.080163, 0.742085, 10.563586], [0.687233, 3.058819, 9.900871], [2.080163, 5.354244, 9.17261], [0.687233, 7.684794, 8.585113], [2.080163, 1.681988, 7.957068], [0.687233, 3.996224, 7.18468], [2.080163, 6.255931, 6.530833], [0.687233, 0.237605, 5.994707], [3.473093, 4.968288, 16.364785], [4.866022, 0.817056, 17.518938], [3.473093, 3.093377, 18.173391], [4.866022, 5.440417, 18.677649], [3.473093, -0.65236, 19.332204], [4.866022, 1.646918, 20.132494], [3.473093, 4.044079, 20.742742], [4.866022, 6.387118, 21.317211], [3.473093, 1.113119, 0.409642], [4.866022, 3.456158, 0.984111], [3.473093, 5.853319, 1.594359], [4.866022, 8.152597, 2.394649], [3.473093, 2.059821, 3.049204], [4.866022, 4.40686, 3.553462], [3.473093, 6.683182, 4.207915], [4.866022, 2.531949, 5.362068], [4.866022, 7.262632, 15.732146], [3.473093, 1.244306, 15.19602], [4.866022, 3.504013, 14.542173], [3.473093, 5.818249, 13.769785], [4.866022, -0.184557, 13.14174], [3.473093, 2.145994, 12.554243], [4.866022, 4.441418, 11.825982], [3.473093, 6.758152, 11.163267], [4.866022, 0.742085, 10.563586], [3.473093, 3.058819, 9.900871], [4.866022, 5.354244, 9.17261], [3.473093, 7.684794, 8.585113], [4.866022, 1.681988, 7.957068], [3.473093, 3.996224, 7.18468], [4.866022, 6.255931, 6.530833], [3.473093, 0.237605, 5.994707], [6.258952, 4.968288, 16.364785], [7.651882, 0.817056, 17.518938], [6.258952, 3.093377, 18.173391], [7.651882, 5.440417, 18.677649], [6.258952, -0.65236, 19.332204], [7.651882, 1.646918, 20.132494], [6.258952, 4.044079, 20.742742], [7.651882, 6.387118, 21.317211], [6.258952, 1.113119, 0.409642], [7.651882, 3.456158, 0.984111], [6.258952, 5.853319, 1.594359], [7.651882, 8.152597, 2.394649], [6.258952, 2.059821, 3.049204], [7.651882, 4.40686, 3.553462], [6.258952, 6.683182, 4.207915], [7.651882, 2.531949, 5.362068], [7.651882, 7.262632, 15.732146], [6.258952, 1.244306, 15.19602], [7.651882, 3.504013, 14.542173], [6.258952, 5.818249, 13.769785], [7.651882, -0.184557, 13.14174], [6.258952, 2.145994, 12.554243], [7.651882, 4.441418, 11.825982], [6.258952, 6.758152, 11.163267], [7.651882, 0.742085, 10.563586], [6.258952, 3.058819, 9.900871], [7.651882, 5.354244, 9.17261], [6.258952, 7.684794, 8.585113], [7.651882, 1.681988, 7.957068], [6.258952, 3.996224, 7.18468], [7.651882, 6.255931, 6.530833], [6.258952, 0.237605, 5.994707]]}, "relaxed_by_dft_angstrom": {"symbols": ["Pt", "Pt", "Pt", "Pt", "Pt", "Pt", "Pt", "Pt", "Pt", "Pt", "Pt", "Pt", "Pt", "Pt", "Pt", "Pt", "Pt", "Pt", "Pt", "Pt", "Pt", "Pt", "Pt", "Pt", "Pt", "Pt", "Pt", "Pt", "Pt", "Pt", "Pt", "Pt", "Pt", "Pt", "Pt", "Pt", "Pt", "Pt", "Pt", "Pt", "Pt", "Pt", "Pt", "Pt", "Pt", "Pt", "Pt", "Pt", "Pt", "Pt", "Pt", "Pt", "Pt", "Pt", "Pt", "Pt", "Pt", "Pt", "Pt", "Pt", "Pt", "Pt", "Pt", "Pt", "Pt", "Pt", "Pt", "Pt", "Pt", "Pt", "Pt", "Pt", "Pt", "Pt", "Pt", "Pt", "Pt", "Pt", "Pt", "Pt", "Pt", "Pt", "Pt", "Pt", "Pt", "Pt", "Pt", "Pt", "Pt", "Pt", "Pt", "Pt", "Pt", "Pt", "Pt", "Pt"], "cell": [[8.357578, 0.0, 0.0], [0.0, 8.357578, 0.0], [0.0, -0.835758, 21.700238]], "positions": [[0.687233, 4.967512, 16.358728], [2.080163, 0.787674, 17.532526], [0.687233, 3.085748, 18.166855], [2.080163, 5.41784, 18.670108], [0.687233, -0.672473, 19.336219], [2.080163, 1.645806, 20.129926], [0.687233, 4.046754, 20.746951], [2.080163, 6.384783, 21.322869], [0.687233, 1.115454, 0.403984], [2.080163, 3.453483, 0.979902], [0.687233, 5.854431, 1.596927], [2.080163, 8.172711, 2.390634], [0.687233, 2.082397, 3.056745], [2.080163, 4.414489, 3.559998], [0.687233, 6.712563, 4.194327], [2.080163, 2.532725, 5.368125], [2.080163, 7.266, 15.711458], [0.687233, 1.245569, 15.215263], [2.080163, 3.506523, 14.548405], [0.687233, 5.819234, 13.757438], [2.080163, -0.182701, 13.127717], [0.687233, 2.153963, 12.572871], [2.080163, 4.440197, 11.824924], [0.687233, 6.74884, 11.146258], [2.080163, 0.751398, 10.580595], [0.687233, 3.06004, 9.901929], [2.080163, 5.346274, 9.153982], [0.687233, 7.682938, 8.599136], [2.080163, 1.681003, 7.969415], [0.687233, 3.993714, 7.178448], [2.080163, 6.254669, 6.51159], [0.687233, 0.234237, 6.015395], [3.473093, 4.967512, 16.358728], [4.866022, 0.787674, 17.532526], [3.473093, 3.085748, 18.166855], [4.866022, 5.41784, 18.670108], [3.473093, -0.672473, 19.336219], [4.866022, 1.645806, 20.129926], [3.473093, 4.046754, 20.746951], [4.866022, 6.384783, 21.322869], [3.473093, 1.115454, 0.403984], [4.866022, 3.453483, 0.979902], [3.473093, 5.854431, 1.596927], [4.866022, 8.172711, 2.390634], [3.473093, 2.082397, 3.056745], [4.866022, 4.414489, 3.559998], [3.473093, 6.712563, 4.194327], [4.866022, 2.532725, 5.368125], [4.866022, 7.266, 15.711458], [3.473093, 1.245569, 15.215263], [4.866022, 3.506523, 14.548405], [3.473093, 5.819234, 13.757438], [4.866022, -0.182701, 13.127717], [3.473093, 2.153963, 12.572871], [4.866022, 4.440197, 11.824924], [3.473093, 6.74884, 11.146258], [4.866022, 0.751398, 10.580595], [3.473093, 3.06004, 9.901929], [4.866022, 5.346274, 9.153982], [3.473093, 7.682938, 8.599136], [4.866022, 1.681003, 7.969415], [3.473093, 3.993714, 7.178448], [4.866022, 6.254669, 6.51159], [3.473093, 0.234237, 6.015395], [6.258952, 4.967512, 16.358728], [7.651882, 0.787674, 17.532526], [6.258952, 3.085748, 18.166855], [7.651882, 5.41784, 18.670108], [6.258952, -0.672473, 19.336219], [7.651882, 1.645806, 20.129926], [6.258952, 4.046754, 20.746951], [7.651882, 6.384783, 21.322869], [6.258952, 1.115454, 0.403984], [7.651882, 3.453483, 0.979902], [6.258952, 5.854431, 1.596927], [7.651882, 8.172711, 2.390634], [6.258952, 2.082397, 3.056745], [7.651882, 4.414489, 3.559998], [6.258952, 6.712563, 4.194327], [7.651882, 2.532725, 5.368125], [7.651882, 7.266, 15.711458], [6.258952, 1.245569, 15.215263], [7.651882, 3.506523, 14.548405], [6.258952, 5.819234, 13.757438], [7.651882, -0.182701, 13.127717], [6.258952, 2.153963, 12.572871], [7.651882, 4.440197, 11.824924], [6.258952, 6.74884, 11.146258], [7.651882, 0.751398, 10.580595], [6.258952, 3.06004, 9.901929], [7.651882, 5.346274, 9.153982], [6.258952, 7.682938, 8.599136], [7.651882, 1.681003, 7.969415], [6.258952, 3.993714, 7.178448], [7.651882, 6.254669, 6.51159], [6.258952, 0.234237, 6.015395]]}}, {"cell": "Σ9(221) tilt boundary with one Ru", "site": "in place of one Pt, 0.0 Å from site 5, with like sites only 2.76 Å apart, 12 neighbours at 2.73–2.90 Å and the next at 3.83", "energy_from_the_grain_eV": 0.068, "k_mesh": [4, 4, 2], "energy_eV": -1196879.6060304006, "stress_GPa": [[3.7378, -0.0, -0.0], [-0.0, 2.4818, 0.1329], [-0.0, 0.1329, -0.9044]], "total_site_moment_bohr_magnetons": 0.0, "start_made_by": "relaxation in the learned potential PET-OMat", "start_angstrom": {"symbols": ["Pt", "Pt", "Pt", "Pt", "Pt", "Pt", "Pt", "Pt", "Pt", "Pt", "Pt", "Pt", "Pt", "Pt", "Pt", "Pt", "Pt", "Pt", "Pt", "Pt", "Pt", "Pt", "Pt", "Pt", "Pt", "Pt", "Pt", "Pt", "Pt", "Pt", "Pt", "Pt", "Pt", "Pt", "Pt", "Pt", "Pt", "Pt", "Pt", "Pt", "Ru", "Pt", "Pt", "Pt", "Pt", "Pt", "Pt", "Pt", "Pt", "Pt", "Pt", "Pt", "Pt", "Pt", "Pt", "Pt", "Pt", "Pt", "Pt", "Pt", "Pt", "Pt", "Pt", "Pt", "Pt", "Pt", "Pt", "Pt", "Pt", "Pt", "Pt", "Pt", "Pt", "Pt", "Pt", "Pt", "Pt", "Pt", "Pt", "Pt", "Pt", "Pt", "Pt", "Pt", "Pt", "Pt", "Pt", "Pt", "Pt", "Pt", "Pt", "Pt", "Pt", "Pt", "Pt", "Pt"], "cell": [[8.357578, 0.0, 0.0], [0.0, 8.357578, 0.0], [0.0, -0.835758, 21.700238]], "positions": [[0.692008, 4.973335, 16.368913], [2.0849, 0.795881, 17.54684], [0.679635, 3.086543, 18.181146], [2.08126, 5.426567, 18.686027], [0.686425, -0.67327, 19.339226], [2.093102, 1.649017, 20.147922], [0.69217, 4.057491, 20.758727], [2.09445, 6.423694, 21.352053], [0.716966, 1.12798, 0.405859], [2.094144, 3.439287, 0.971689], [0.690799, 5.858084, 1.60043], [2.093895, 8.185154, 2.359479], [0.685182, 2.088705, 3.064587], [2.081563, 4.411729, 3.559248], [0.689627, 6.706047, 4.192217], [2.0883, 2.521384, 5.36048], [2.08192, 7.272577, 15.724041], [0.688585, 1.248008, 15.223049], [2.081527, 3.508575, 14.556038], [0.689057, 5.821079, 13.764785], [2.081191, -0.181323, 13.135153], [0.688407, 2.155424, 12.579277], [2.081415, 4.441352, 11.829611], [0.68898, 6.750465, 11.152941], [2.081218, 0.753778, 10.584657], [0.688624, 3.061475, 9.905685], [2.081583, 5.347442, 9.155331], [0.689806, 7.687232, 8.60392], [2.081178, 1.683726, 7.968645], [0.689109, 3.998146, 7.181246], [2.081319, 6.256765, 6.510203], [0.687321, 0.235141, 6.011691], [3.474037, 4.974893, 16.367314], [4.863174, 0.795881, 17.54684], [3.474037, 3.096845, 18.180391], [4.866814, 5.426567, 18.686027], [3.474037, -0.64991, 19.387147], [4.854972, 1.649017, 20.147922], [3.474037, 4.075384, 20.751561], [4.853624, 6.423694, 21.352053], [3.474037, 1.138266, 0.409174], [4.85393, 3.439287, 0.971689], [3.474037, 5.842047, 1.601745], [4.854179, 8.185154, 2.359479], [3.474037, 2.080024, 3.004824], [4.866511, 4.411729, 3.559248], [3.474037, 6.723158, 4.185052], [4.859774, 2.521384, 5.36048], [4.866154, 7.272577, 15.724041], [3.474037, 1.248571, 15.223586], [4.866547, 3.508575, 14.556038], [3.474037, 5.821563, 13.764159], [4.866883, -0.181323, 13.135153], [3.474037, 2.155462, 12.577659], [4.866659, 4.441352, 11.829611], [3.474037, 6.750681, 11.150973], [4.866856, 0.753778, 10.584657], [3.474037, 3.062233, 9.903069], [4.866491, 5.347442, 9.155331], [3.474037, 7.683921, 8.603235], [4.866895, 1.683726, 7.968645], [3.474037, 3.993603, 7.173202], [4.866754, 6.256765, 6.510203], [3.474037, 0.231182, 6.018748], [6.256066, 4.973335, 16.368913], [7.652826, 0.790036, 17.536083], [6.268438, 3.086543, 18.181146], [7.652826, 5.415166, 18.683003], [6.261649, -0.67327, 19.339226], [7.652826, 1.633311, 20.135414], [6.255904, 4.057491, 20.758727], [7.652826, 6.39845, 21.336511], [6.231107, 1.12798, 0.405859], [7.652826, 3.453206, 0.979111], [6.257274, 5.858084, 1.60043], [7.652826, 8.188709, 2.394627], [6.262892, 2.088705, 3.064587], [7.652826, 4.417559, 3.561939], [6.258446, 6.706047, 4.192217], [7.652826, 2.538933, 5.376854], [7.652826, 7.266736, 15.718146], [6.259489, 1.248008, 15.223049], [7.652826, 3.50991, 14.558039], [6.259016, 5.821079, 13.764785], [7.652826, -0.180868, 13.13425], [6.259667, 2.155424, 12.579277], [7.652826, 4.440921, 11.831435], [6.259094, 6.750465, 11.152941], [7.652826, 0.753648, 10.586278], [6.259449, 3.061475, 9.905685], [7.652826, 5.349627, 9.163743], [6.258268, 7.687232, 8.60392], [7.652826, 1.683287, 7.972302], [6.258964, 3.998146, 7.181246], [7.652826, 6.263899, 6.525925], [6.260753, 0.235141, 6.011691]]}, "relaxed_by_dft_angstrom": {"symbols": ["Pt", "Pt", "Pt", "Pt", "Pt", "Pt", "Pt", "Pt", "Pt", "Pt", "Pt", "Pt", "Pt", "Pt", "Pt", "Pt", "Pt", "Pt", "Pt", "Pt", "Pt", "Pt", "Pt", "Pt", "Pt", "Pt", "Pt", "Pt", "Pt", "Pt", "Pt", "Pt", "Pt", "Pt", "Pt", "Pt", "Pt", "Pt", "Pt", "Pt", "Ru", "Pt", "Pt", "Pt", "Pt", "Pt", "Pt", "Pt", "Pt", "Pt", "Pt", "Pt", "Pt", "Pt", "Pt", "Pt", "Pt", "Pt", "Pt", "Pt", "Pt", "Pt", "Pt", "Pt", "Pt", "Pt", "Pt", "Pt", "Pt", "Pt", "Pt", "Pt", "Pt", "Pt", "Pt", "Pt", "Pt", "Pt", "Pt", "Pt", "Pt", "Pt", "Pt", "Pt", "Pt", "Pt", "Pt", "Pt", "Pt", "Pt", "Pt", "Pt", "Pt", "Pt", "Pt", "Pt"], "cell": [[8.357578, 0.0, 0.0], [0.0, 8.357578, 0.0], [0.0, -0.835758, 21.700238]], "positions": [[0.692133, 4.971909, 16.369176], [2.082659, 0.807076, 17.541689], [0.681489, 3.094045, 18.185792], [2.079568, 5.43823, 18.687514], [0.685509, -0.663957, 19.337511], [2.095615, 1.645058, 20.152401], [0.69234, 4.052795, 20.758608], [2.092846, 6.420181, 21.344874], [0.715829, 1.118827, 0.409518], [2.092283, 3.43841, 0.975525], [0.689678, 5.856477, 1.598775], [2.090173, 8.178131, 2.367241], [0.686671, 2.082554, 3.06034], [2.081776, 4.407262, 3.553634], [0.689496, 6.694597, 4.197449], [2.088887, 2.526352, 5.361553], [2.082161, 7.27225, 15.726517], [0.689434, 1.245759, 15.219038], [2.081859, 3.507526, 14.556438], [0.688838, 5.82074, 13.767756], [2.081291, -0.181246, 13.135552], [0.688833, 2.155079, 12.575311], [2.081048, 4.442165, 11.831126], [0.688284, 6.752615, 11.156004], [2.0813, 0.75351, 10.580352], [0.688513, 3.06406, 9.903941], [2.08111, 5.351104, 9.158048], [0.689887, 7.688861, 8.599936], [2.08128, 1.68522, 7.967961], [0.689288, 3.999957, 7.180753], [2.080748, 6.258131, 6.511592], [0.687568, 0.236409, 6.004929], [3.474037, 4.974316, 16.371187], [4.865415, 0.807076, 17.541689], [3.474037, 3.102391, 18.189583], [4.868505, 5.43823, 18.687514], [3.474037, -0.642176, 19.380995], [4.852459, 1.645058, 20.152401], [3.474037, 4.071439, 20.755516], [4.855228, 6.420181, 21.344874], [3.474037, 1.13345, 0.420351], [4.855791, 3.43841, 0.975525], [3.474037, 5.849651, 1.599396], [4.857901, 8.178131, 2.367241], [3.474037, 2.066961, 3.013618], [4.866298, 4.407262, 3.553634], [3.474037, 6.708855, 4.188984], [4.859187, 2.526352, 5.361553], [4.865912, 7.27225, 15.726517], [3.474037, 1.247662, 15.2194], [4.866214, 3.507526, 14.556438], [3.474037, 5.821078, 13.767363], [4.866783, -0.181246, 13.135552], [3.474037, 2.15471, 12.575], [4.867026, 4.442165, 11.831126], [3.474037, 6.75207, 11.152637], [4.866774, 0.75351, 10.580352], [3.474037, 3.064781, 9.903851], [4.866964, 5.351104, 9.158048], [3.474037, 7.685106, 8.597749], [4.866793, 1.68522, 7.967961], [3.474037, 3.996664, 7.176771], [4.867326, 6.258131, 6.511592], [3.474037, 0.233477, 6.012584], [6.255941, 4.971909, 16.369176], [7.652826, 0.802169, 17.529888], [6.266585, 3.094045, 18.185792], [7.652826, 5.425262, 18.680423], [6.262565, -0.663957, 19.337511], [7.652826, 1.632808, 20.137488], [6.255734, 4.052795, 20.758608], [7.652826, 6.393302, 21.329506], [6.232245, 1.118827, 0.409518], [7.652826, 3.447974, 0.977068], [6.258396, 5.856477, 1.598775], [7.652826, 8.180815, 2.401536], [6.261403, 2.082554, 3.06034], [7.652826, 4.411016, 3.553944], [6.258578, 6.694597, 4.197449], [7.652826, 2.541027, 5.373741], [7.652826, 7.264967, 15.723314], [6.25864, 1.245759, 15.219038], [7.652826, 3.507077, 14.557594], [6.259235, 5.82074, 13.767756], [7.652826, -0.179357, 13.137211], [6.259241, 2.155079, 12.575311], [7.652826, 4.441119, 11.832495], [6.259789, 6.752615, 11.156004], [7.652826, 0.753693, 10.581713], [6.259561, 3.06406, 9.903941], [7.652826, 5.352578, 9.165177], [6.258186, 7.688861, 8.599936], [7.652826, 1.684143, 7.968595], [6.258786, 3.999957, 7.180753], [7.652826, 6.266236, 6.529344], [6.260505, 0.236409, 6.004929]]}}, {"cell": "Σ9(221) tilt boundary with one Ru", "site": "in place of one Pt, 0.0 Å from site 1, with like sites only 2.79 Å apart, 10 neighbours at 2.57–2.77 Å and the next at 3.84", "energy_from_the_grain_eV": 0.093, "k_mesh": [4, 4, 2], "energy_eV": -1196879.5786548795, "stress_GPa": [[3.7685, -0.0, -0.0], [-0.0, 2.6805, 0.0822], [-0.0, 0.0822, -0.7542]], "total_site_moment_bohr_magnetons": 0.0, "start_made_by": "relaxation in the learned potential PET-OMat", "start_angstrom": {"symbols": ["Pt", "Pt", "Pt", "Pt", "Pt", "Pt", "Pt", "Pt", "Pt", "Pt", "Pt", "Pt", "Pt", "Pt", "Pt", "Pt", "Pt", "Pt", "Pt", "Pt", "Pt", "Pt", "Pt", "Pt", "Pt", "Pt", "Pt", "Pt", "Pt", "Pt", "Pt", "Pt", "Pt", "Pt", "Pt", "Pt", "Pt", "Pt", "Pt", "Pt", "Pt", "Pt", "Pt", "Pt", "Pt", "Pt", "Pt", "Ru", "Pt", "Pt", "Pt", "Pt", "Pt", "Pt", "Pt", "Pt", "Pt", "Pt", "Pt", "Pt", "Pt", "Pt", "Pt", "Pt", "Pt", "Pt", "Pt", "Pt", "Pt", "Pt", "Pt", "Pt", "Pt", "Pt", "Pt", "Pt", "Pt", "Pt", "Pt", "Pt", "Pt", "Pt", "Pt", "Pt", "Pt", "Pt", "Pt", "Pt", "Pt", "Pt", "Pt", "Pt", "Pt", "Pt", "Pt", "Pt"], "cell": [[8.357578, 0.0, 0.0], [0.0, 8.357578, 0.0], [0.0, -0.835758, 21.700238]], "positions": [[0.688177, 4.962973, 16.361453], [2.082337, 0.795858, 17.53823], [0.688177, 3.09215, 18.180265], [2.082274, 5.428509, 18.673449], [0.688177, -0.661732, 19.342894], [2.081476, 1.652341, 20.144084], [0.688177, 4.055223, 20.753471], [2.08221, 6.392501, 21.328436], [0.688177, 1.121072, 0.416463], [2.08281, 3.450706, 1.001129], [0.688177, 5.85358, 1.601442], [2.081873, 8.172385, 2.394879], [0.688177, 2.085266, 3.077483], [2.081551, 4.419994, 3.569347], [0.688177, 6.720895, 4.201446], [2.104426, 2.547981, 5.37533], [2.081229, 7.265849, 15.721203], [0.688177, 1.245793, 15.220197], [2.08231, 3.505545, 14.54706], [0.688177, 5.81986, 13.762387], [2.083513, -0.178778, 13.135087], [0.688177, 2.15663, 12.573066], [2.082191, 4.445018, 11.820463], [0.688177, 6.757351, 11.159999], [2.082942, 0.753999, 10.582054], [0.688177, 3.061434, 9.902731], [2.083069, 5.347703, 9.148818], [0.688177, 7.681081, 8.606487], [2.082179, 1.679337, 7.972201], [0.688177, 3.981111, 7.184553], [2.084362, 6.273108, 6.51962], [0.688177, 0.24934, 6.017506], [3.474961, 4.962611, 16.360971], [4.866966, 0.798525, 17.539162], [3.473747, 3.094028, 18.183754], [4.866966, 5.425982, 18.679017], [3.47571, -0.662012, 19.346073], [4.866966, 1.653368, 20.148381], [3.473975, 4.049235, 20.764933], [4.866966, 6.389935, 21.334584], [3.47558, 1.126921, 0.425076], [4.866966, 3.459138, 1.021049], [3.479956, 5.841248, 1.612403], [4.866966, 8.157525, 2.390453], [3.491112, 2.061544, 3.111908], [4.866966, 4.379349, 3.659609], [3.469877, 6.707595, 4.198755], [4.866966, 2.486674, 5.387253], [4.866966, 7.265719, 15.724848], [3.474341, 1.243599, 15.217173], [4.866966, 3.505, 14.545563], [3.474654, 5.820275, 13.758612], [4.866966, -0.184037, 13.133806], [3.477062, 2.155525, 12.565866], [4.866966, 4.444928, 11.815616], [3.474981, 6.756107, 11.142929], [4.866966, 0.758577, 10.562909], [3.475257, 3.066783, 9.886089], [4.866966, 5.357534, 9.142368], [3.474272, 7.698767, 8.58374], [4.866966, 1.709502, 7.928435], [3.494053, 4.001619, 7.13542], [4.866966, 6.282049, 6.509692], [3.499437, 0.280921, 5.971474], [6.258972, 4.962611, 16.360971], [7.651596, 0.795858, 17.53823], [6.260186, 3.094028, 18.183754], [7.651658, 5.428509, 18.673449], [6.258223, -0.662012, 19.346073], [7.652457, 1.652341, 20.144084], [6.259958, 4.049235, 20.764933], [7.651723, 6.392501, 21.328436], [6.258353, 1.126921, 0.425076], [7.651123, 3.450706, 1.001129], [6.253976, 5.841248, 1.612403], [7.65206, 8.172385, 2.394879], [6.242821, 2.061544, 3.111908], [7.652382, 4.419994, 3.569347], [6.264056, 6.707595, 4.198755], [7.629507, 2.547981, 5.37533], [7.652704, 7.265849, 15.721203], [6.259592, 1.243599, 15.217173], [7.651623, 3.505545, 14.54706], [6.259278, 5.820275, 13.758612], [7.65042, -0.178778, 13.135087], [6.256871, 2.155525, 12.565866], [7.651742, 4.445018, 11.820463], [6.258952, 6.756107, 11.142929], [7.650991, 0.753999, 10.582054], [6.258676, 3.066783, 9.886089], [7.650864, 5.347703, 9.148818], [6.259661, 7.698767, 8.58374], [7.651754, 1.679337, 7.972201], [6.23988, 4.001619, 7.13542], [7.649571, 6.273108, 6.51962], [6.234496, 0.280921, 5.971474]]}, "relaxed_by_dft_angstrom": {"symbols": ["Pt", "Pt", "Pt", "Pt", "Pt", "Pt", "Pt", "Pt", "Pt", "Pt", "Pt", "Pt", "Pt", "Pt", "Pt", "Pt", "Pt", "Pt", "Pt", "Pt", "Pt", "Pt", "Pt", "Pt", "Pt", "Pt", "Pt", "Pt", "Pt", "Pt", "Pt", "Pt", "Pt", "Pt", "Pt", "Pt", "Pt", "Pt", "Pt", "Pt", "Pt", "Pt", "Pt", "Pt", "Pt", "Pt", "Pt", "Ru", "Pt", "Pt", "Pt", "Pt", "Pt", "Pt", "Pt", "Pt", "Pt", "Pt", "Pt", "Pt", "Pt", "Pt", "Pt", "Pt", "Pt", "Pt", "Pt", "Pt", "Pt", "Pt", "Pt", "Pt", "Pt", "Pt", "Pt", "Pt", "Pt", "Pt", "Pt", "Pt", "Pt", "Pt", "Pt", "Pt", "Pt", "Pt", "Pt", "Pt", "Pt", "Pt", "Pt", "Pt", "Pt", "Pt", "Pt", "Pt"], "cell": [[8.357578, 0.0, 0.0], [0.0, 8.357578, 0.0], [0.0, -0.835758, 21.700238]], "positions": [[0.688177, 4.967946, 16.364683], [2.082805, 0.804236, 17.534954], [0.688177, 3.095178, 18.18044], [2.081991, 5.432213, 18.676988], [0.688177, -0.657634, 19.339148], [2.081476, 1.651676, 20.143562], [0.688177, 4.05131, 20.752597], [2.081724, 6.390053, 21.32644], [0.688177, 1.117435, 0.415354], [2.082616, 3.448903, 1.000384], [0.688177, 5.850511, 1.598951], [2.079787, 8.164554, 2.393181], [0.688177, 2.078833, 3.073728], [2.087703, 4.415887, 3.565783], [0.688177, 6.702584, 4.204361], [2.100874, 2.548296, 5.374057], [2.080581, 7.266236, 15.724843], [0.688177, 1.247239, 15.218123], [2.082724, 3.5068, 14.54857], [0.688177, 5.82067, 13.764166], [2.08221, -0.178494, 13.137093], [0.688177, 2.156195, 12.572138], [2.081626, 4.443916, 11.823266], [0.688177, 6.759454, 11.161072], [2.082389, 0.753894, 10.578391], [0.688177, 3.062838, 9.903519], [2.082329, 5.350925, 9.152562], [0.688177, 7.68258, 8.602077], [2.080703, 1.684174, 7.969293], [0.688177, 3.992907, 7.184058], [2.08916, 6.277093, 6.520556], [0.688177, 0.245065, 6.011647], [3.474728, 4.966725, 16.365018], [4.866966, 0.804249, 17.535996], [3.474785, 3.095903, 18.185128], [4.866966, 5.430627, 18.682134], [3.474721, -0.660001, 19.343312], [4.866966, 1.650315, 20.147489], [3.473956, 4.047783, 20.76453], [4.866966, 6.389102, 21.333974], [3.474461, 1.122125, 0.422978], [4.866966, 3.453277, 1.015665], [3.480031, 5.840497, 1.613593], [4.866966, 8.153732, 2.392864], [3.488533, 2.053755, 3.108048], [4.866966, 4.376449, 3.645041], [3.468308, 6.704249, 4.202342], [4.866966, 2.489765, 5.387388], [4.866966, 7.266652, 15.725659], [3.473457, 1.241589, 15.21344], [4.866966, 3.504459, 14.548443], [3.474691, 5.819773, 13.762129], [4.866966, -0.183549, 13.133293], [3.47651, 2.15432, 12.564794], [4.866966, 4.443944, 11.818597], [3.473727, 6.755741, 11.147122], [4.866966, 0.756684, 10.56357], [3.474207, 3.069198, 9.888301], [4.866966, 5.361602, 9.146159], [3.474337, 7.70015, 8.583674], [4.866966, 1.711417, 7.932423], [3.494848, 4.003538, 7.140694], [4.866966, 6.283095, 6.511597], [3.498695, 0.284547, 5.970657], [6.259204, 4.966725, 16.365018], [7.651127, 0.804236, 17.534954], [6.259147, 3.095903, 18.185128], [7.651941, 5.432213, 18.676988], [6.259211, -0.660001, 19.343312], [7.652456, 1.651676, 20.143562], [6.259977, 4.047783, 20.76453], [7.652208, 6.390053, 21.32644], [6.259472, 1.122125, 0.422978], [7.651316, 3.448903, 1.000384], [6.253902, 5.840497, 1.613593], [7.654145, 8.164554, 2.393181], [6.245399, 2.053755, 3.108048], [7.64623, 4.415887, 3.565783], [6.265625, 6.704249, 4.202342], [7.633059, 2.548296, 5.374057], [7.653351, 7.266236, 15.724843], [6.260476, 1.241589, 15.21344], [7.651208, 3.5068, 14.54857], [6.259242, 5.819773, 13.762129], [7.651723, -0.178494, 13.137093], [6.257423, 2.15432, 12.564794], [7.652307, 4.443916, 11.823266], [6.260206, 6.755741, 11.147122], [7.651544, 0.753894, 10.578391], [6.259726, 3.069198, 9.888301], [7.651603, 5.350925, 9.152562], [6.259596, 7.70015, 8.583674], [7.65323, 1.684174, 7.969293], [6.239085, 4.003538, 7.140694], [7.644772, 6.277093, 6.520556], [6.235237, 0.284547, 5.970657]]}}, {"cell": "Σ9(221) tilt boundary with one Ru", "site": "in place of one Pt, 0.0 Å from site 8, with like sites only 2.78 Å apart, 12 neighbours at 2.70–2.83 Å and the next at 3.90", "energy_from_the_grain_eV": 0.126, "k_mesh": [4, 4, 2], "energy_eV": -1196879.5488740997, "stress_GPa": [[3.7097, -0.0, -0.0], [-0.0, 2.5562, 0.0844], [-0.0, 0.0844, -1.0123]], "total_site_moment_bohr_magnetons": 0.0, "start_made_by": "relaxation in the learned potential PET-OMat", "start_angstrom": {"symbols": ["Pt", "Pt", "Pt", "Pt", "Pt", "Pt", "Pt", "Pt", "Pt", "Pt", "Pt", "Pt", "Pt", "Pt", "Pt", "Pt", "Pt", "Pt", "Pt", "Pt", "Pt", "Pt", "Pt", "Pt", "Pt", "Pt", "Pt", "Pt", "Pt", "Pt", "Pt", "Pt", "Pt", "Pt", "Pt", "Pt", "Pt", "Pt", "Pt", "Pt", "Pt", "Pt", "Pt", "Pt", "Pt", "Pt", "Pt", "Pt", "Pt", "Pt", "Pt", "Pt", "Pt", "Pt", "Pt", "Pt", "Pt", "Pt", "Pt", "Pt", "Pt", "Pt", "Pt", "Pt", "Pt", "Pt", "Pt", "Pt", "Pt", "Pt", "Ru", "Pt", "Pt", "Pt", "Pt", "Pt", "Pt", "Pt", "Pt", "Pt", "Pt", "Pt", "Pt", "Pt", "Pt", "Pt", "Pt", "Pt", "Pt", "Pt", "Pt", "Pt", "Pt", "Pt", "Pt", "Pt"], "cell": [[8.357578, 0.0, 0.0], [0.0, 8.357578, 0.0], [0.0, -0.835758, 21.700238]], "positions": [[0.685516, 4.985838, 16.36768], [2.081107, 0.774905, 17.544383], [0.693374, 3.084136, 18.153584], [2.081107, 5.405565, 18.682235], [0.684315, -0.668417, 19.360993], [2.081107, 1.657971, 20.131402], [0.664767, 4.047394, 20.743848], [2.081107, 6.376957, 21.331425], [0.681701, 1.121607, 0.397657], [2.081107, 3.47911, 0.977019], [0.692139, 5.861634, 1.608311], [2.081107, 8.181011, 2.389318], [0.683918, 2.087153, 3.03496], [2.081107, 4.41931, 3.567843], [0.687592, 6.721369, 4.201603], [2.081107, 2.533076, 5.363226], [2.081107, 7.270498, 15.713877], [0.688012, 1.251957, 15.226369], [2.081107, 3.509287, 14.554624], [0.687737, 5.822428, 13.762727], [2.081107, -0.17802, 13.133157], [0.687278, 2.156591, 12.579978], [2.081107, 4.441127, 11.830016], [0.68817, 6.750846, 11.152486], [2.081107, 0.755309, 10.585772], [0.687889, 3.062824, 9.905913], [2.081107, 5.34777, 9.15776], [0.688193, 7.686846, 8.607019], [2.081107, 1.686819, 7.97136], [0.687163, 3.996388, 7.178188], [2.081107, 6.258644, 6.51745], [0.688664, 0.240075, 6.022677], [3.476699, 4.985838, 16.36768], [4.866383, 0.791255, 17.545152], [3.46884, 3.084136, 18.153584], [4.878406, 5.407757, 18.708141], [3.477899, -0.668417, 19.360993], [4.878807, 1.682182, 20.136148], [3.497448, 4.047394, 20.743848], [4.884239, 6.350296, 21.323652], [3.480513, 1.121607, 0.397657], [4.882272, 3.486427, 0.957777], [3.470076, 5.861634, 1.608311], [4.868321, 8.166011, 2.388044], [3.478296, 2.087153, 3.03496], [4.866088, 4.418573, 3.557564], [3.474622, 6.721369, 4.201603], [4.864979, 2.532608, 5.360693], [4.868448, 7.273634, 15.721284], [3.474202, 1.251957, 15.226369], [4.866905, 3.512056, 14.559227], [3.474477, 5.822428, 13.762727], [4.867326, -0.179286, 13.135308], [3.474937, 2.156591, 12.579978], [4.86735, 4.442118, 11.831801], [3.474045, 6.750846, 11.152486], [4.867056, 0.755545, 10.587769], [3.474325, 3.062824, 9.905913], [4.867471, 5.347846, 9.158513], [3.474021, 7.686846, 8.607019], [4.866824, 1.686948, 7.971638], [3.475051, 3.996388, 7.178188], [4.866983, 6.26171, 6.521059], [3.47355, 0.240075, 6.022677], [6.259896, 4.973253, 16.373125], [7.653409, 0.791255, 17.545152], [6.259896, 3.100442, 18.204215], [7.641386, 5.407757, 18.708141], [6.259896, -0.657146, 19.353204], [7.640985, 1.682182, 20.136148], [6.259896, 4.037613, 20.767992], [7.635553, 6.350296, 21.323652], [6.259896, 1.113736, 0.403477], [7.63752, 3.486427, 0.957777], [6.259896, 5.847434, 1.582289], [7.651471, 8.166011, 2.388044], [6.259896, 2.081831, 3.044483], [7.653704, 4.418573, 3.557564], [6.259896, 6.708224, 4.206758], [7.654814, 2.532608, 5.360693], [7.651344, 7.273634, 15.721284], [6.259896, 1.25092, 15.22609], [7.652888, 3.512056, 14.559227], [6.259896, 5.822884, 13.76689], [7.652466, -0.179286, 13.135308], [6.259896, 2.157645, 12.581959], [7.652442, 4.442118, 11.831801], [6.259896, 6.750983, 11.152691], [7.652736, 0.755545, 10.587769], [6.259896, 3.062804, 9.906451], [7.652322, 5.347846, 9.158513], [6.259896, 7.689033, 8.606487], [7.652968, 1.686948, 7.971638], [6.259896, 3.995486, 7.176115], [7.652809, 6.26171, 6.521059], [6.259896, 0.242253, 6.019097]]}, "relaxed_by_dft_angstrom": {"symbols": ["Pt", "Pt", "Pt", "Pt", "Pt", "Pt", "Pt", "Pt", "Pt", "Pt", "Pt", "Pt", "Pt", "Pt", "Pt", "Pt", "Pt", "Pt", "Pt", "Pt", "Pt", "Pt", "Pt", "Pt", "Pt", "Pt", "Pt", "Pt", "Pt", "Pt", "Pt", "Pt", "Pt", "Pt", "Pt", "Pt", "Pt", "Pt", "Pt", "Pt", "Pt", "Pt", "Pt", "Pt", "Pt", "Pt", "Pt", "Pt", "Pt", "Pt", "Pt", "Pt", "Pt", "Pt", "Pt", "Pt", "Pt", "Pt", "Pt", "Pt", "Pt", "Pt", "Pt", "Pt", "Pt", "Pt", "Pt", "Pt", "Pt", "Pt", "Ru", "Pt", "Pt", "Pt", "Pt", "Pt", "Pt", "Pt", "Pt", "Pt", "Pt", "Pt", "Pt", "Pt", "Pt", "Pt", "Pt", "Pt", "Pt", "Pt", "Pt", "Pt", "Pt", "Pt", "Pt", "Pt"], "cell": [[8.357578, 0.0, 0.0], [0.0, 8.357578, 0.0], [0.0, -0.835758, 21.700238]], "positions": [[0.682856, 4.976373, 16.369363], [2.081107, 0.785457, 17.538004], [0.694462, 3.084366, 18.163843], [2.081107, 5.406875, 18.683985], [0.684151, -0.669982, 19.350985], [2.081107, 1.64706, 20.133974], [0.665644, 4.047202, 20.745652], [2.081107, 6.382736, 21.329978], [0.683253, 1.119555, 0.403398], [2.081107, 3.476792, 0.974194], [0.691714, 5.866647, 1.605806], [2.081107, 8.175927, 2.39655], [0.682788, 2.079844, 3.038598], [2.081107, 4.414825, 3.557393], [0.686984, 6.709743, 4.207246], [2.081107, 2.539781, 5.363999], [2.081107, 7.263661, 15.72108], [0.688743, 1.245503, 15.220069], [2.081107, 3.505026, 14.556561], [0.687796, 5.820169, 13.766619], [2.081107, -0.179192, 13.136067], [0.687565, 2.155779, 12.575858], [2.081107, 4.441868, 11.831404], [0.688462, 6.753726, 11.156495], [2.081107, 0.75464, 10.581421], [0.68794, 3.064445, 9.904568], [2.081107, 5.351396, 9.162496], [0.688276, 7.689397, 8.602933], [2.081107, 1.689812, 7.968492], [0.687321, 4.002601, 7.18019], [2.081107, 6.264696, 6.52195], [0.688167, 0.245036, 6.014669], [3.479358, 4.976373, 16.369363], [4.866796, 0.802895, 17.538989], [3.467752, 3.084366, 18.163843], [4.875334, 5.410913, 18.708624], [3.478063, -0.669982, 19.350985], [4.879344, 1.670577, 20.138018], [3.49657, 4.047202, 20.745652], [4.882505, 6.355389, 21.32236], [3.478961, 1.119555, 0.403398], [4.880284, 3.486202, 0.958204], [3.4705, 5.866647, 1.605806], [4.867382, 8.162458, 2.389633], [3.479426, 2.079844, 3.038598], [4.866627, 4.415697, 3.54911], [3.47523, 6.709743, 4.207246], [4.86401, 2.541877, 5.362543], [4.866184, 7.270852, 15.72592], [3.473471, 1.245503, 15.220069], [4.868207, 3.507504, 14.558452], [3.474418, 5.820169, 13.766619], [4.867327, -0.179942, 13.137363], [3.474649, 2.155779, 12.575858], [4.86708, 4.442827, 11.832741], [3.473753, 6.753726, 11.156495], [4.867281, 0.755037, 10.582714], [3.474274, 3.064445, 9.904568], [4.867347, 5.352156, 9.162666], [3.473938, 7.689397, 8.602933], [4.867081, 1.690099, 7.968492], [3.474893, 4.002601, 7.18019], [4.865699, 6.267907, 6.524731], [3.474047, 0.245036, 6.014669], [6.259896, 4.974275, 16.374742], [7.652996, 0.802895, 17.538989], [6.259896, 3.103755, 18.211818], [7.644458, 5.410913, 18.708624], [6.259896, -0.659244, 19.345374], [7.640448, 1.670577, 20.138018], [6.259896, 4.035672, 20.762506], [7.637287, 6.355389, 21.32236], [6.259896, 1.112055, 0.408962], [7.639508, 3.486202, 0.958204], [6.259896, 5.852584, 1.579891], [7.65241, 8.162458, 2.389633], [6.259896, 2.074673, 3.048029], [7.653165, 4.415697, 3.54911], [6.259896, 6.700202, 4.212777], [7.655782, 2.541877, 5.362543], [7.653608, 7.270852, 15.72592], [6.259896, 1.245383, 15.221258], [7.651585, 3.507504, 14.558452], [6.259896, 5.82118, 13.771096], [7.652465, -0.179942, 13.137363], [6.259896, 2.156259, 12.577713], [7.652712, 4.442827, 11.832741], [6.259896, 6.753444, 11.156147], [7.652511, 0.755037, 10.582714], [6.259896, 3.065172, 9.905207], [7.652445, 5.352156, 9.162666], [6.259896, 7.691402, 8.601971], [7.652711, 1.690099, 7.968492], [6.259896, 4.002987, 7.177768], [7.654093, 6.267907, 6.524731], [6.259896, 0.248568, 6.011206]]}}, {"cell": "clean Σ5(100) twist boundary", "k_mesh": [4, 4, 2], "energy_eV": -1253672.4821451278, "stress_GPa": [[2.4129, -0.0, 0.0], [-0.0, 2.4129, -0.0], [0.0, -0.0, -0.9947]], "total_site_moment_bohr_magnetons": 0.0, "start_made_by": "relaxation in the learned potential PET-OMat", "start_angstrom": {"symbols": ["Pt", "Pt", "Pt", "Pt", "Pt", "Pt", "Pt", "Pt", "Pt", "Pt", "Pt", "Pt", "Pt", "Pt", "Pt", "Pt", "Pt", "Pt", "Pt", "Pt", "Pt", "Pt", "Pt", "Pt", "Pt", "Pt", "Pt", "Pt", "Pt", "Pt", "Pt", "Pt", "Pt", "Pt", "Pt", "Pt", "Pt", "Pt", "Pt", "Pt", "Pt", "Pt", "Pt", "Pt", "Pt", "Pt", "Pt", "Pt", "Pt", "Pt", "Pt", "Pt", "Pt", "Pt", "Pt", "Pt", "Pt", "Pt", "Pt", "Pt", "Pt", "Pt", "Pt", "Pt", "Pt", "Pt", "Pt", "Pt", "Pt", "Pt", "Pt", "Pt", "Pt", "Pt", "Pt", "Pt", "Pt", "Pt", "Pt", "Pt", "Pt", "Pt", "Pt", "Pt", "Pt", "Pt", "Pt", "Pt", "Pt", "Pt", "Pt", "Pt", "Pt", "Pt", "Pt", "Pt", "Pt", "Pt", "Pt", "Pt"], "cell": [[8.357578, -2.785859, 0.0], [2.785859, 8.357578, 0.0], [0.0, 0.0, 20.254744]], "positions": [[8.416863, 2.806473, 16.38125], [2.733292, 2.79215, 16.38125], [2.79638, 5.529245, 16.38125], [5.575078, 2.799312, 16.063227], [8.353775, 0.069378, 16.38125], [9.761777, 4.234107, 18.28281], [4.224013, 4.184331, 18.28281], [6.926142, 1.414292, 18.28281], [1.388378, 1.364517, 18.28281], [1.396289, 4.192241, 18.35527], [8.360937, -2.772407, 0.010568], [8.36079, -0.001973, 0.010568], [8.345511, 2.799459, 0.010568], [2.804644, 2.799164, 0.010568], [2.789365, 5.600597, 0.010568], [1.388378, 1.364517, 1.993071], [9.753866, 1.406382, 1.92061], [9.761777, 4.234107, 1.993071], [4.224013, 4.184331, 1.993071], [6.926142, 1.414292, 1.993071], [2.733292, 2.79215, 3.894631], [2.79638, 5.529245, 3.894631], [8.360937, -2.772407, 4.212654], [8.353775, 0.069378, 3.894631], [8.416863, 2.806473, 3.894631], [3.107089, 6.461373, 14.022003], [8.043066, -0.862749, 14.022003], [7.484735, 3.117183, 14.022003], [9.753866, 1.406382, 14.340026], [3.66542, 2.481441, 14.022003], [7.842003, 1.109005, 12.120443], [1.693665, 2.280378, 12.120443], [9.45649, 3.318245, 12.120443], [3.308152, 4.489618, 12.120443], [8.360937, -2.772407, 12.047982], [9.753866, 1.406382, 10.13794], [3.612547, 2.529863, 10.13794], [3.058666, 6.4085, 10.13794], [8.091489, -0.809877, 10.13794], [7.537608, 3.06876, 10.13794], [3.308152, 4.489618, 8.155438], [5.575078, 2.799312, 8.227898], [7.842003, 1.109005, 8.155438], [1.693665, 2.280378, 8.155438], [9.45649, 3.318245, 8.155438], [8.043066, -0.862749, 6.253878], [7.484735, 3.117183, 6.253878], [9.753866, 1.406382, 5.935855], [3.66542, 2.481441, 6.253878], [3.107089, 6.461373, 6.253878], [2.845144, 0.020614, 16.38125], [8.305011, 5.578009, 16.38125], [5.582239, -0.042474, 16.38125], [8.360937, -2.772407, 16.063227], [5.567916, 5.641097, 16.38125], [4.190058, 1.448247, 18.28281], [7.009873, -1.387388, 18.28281], [4.140283, 6.986011, 18.28281], [6.960097, 4.150376, 18.28281], [4.182148, -1.379477, 18.35527], [5.575078, 2.799312, 0.010568], [5.57493, 5.569745, 0.010568], [2.773793, 0.0136, 0.010568], [8.376362, 5.585024, 0.010568], [5.575225, 0.028878, 0.010568], [6.960097, 4.150376, 1.993071], [4.182148, -1.379477, 1.92061], [4.190058, 1.448247, 1.993071], [7.009873, -1.387388, 1.993071], [4.140283, 6.986011, 1.993071], [8.305011, 5.578009, 3.894631], [5.582239, -0.042474, 3.894631], [5.575078, 2.799312, 4.212654], [5.567916, 5.641097, 3.894631], [2.845144, 0.020614, 3.894631], [5.892948, 0.889654, 14.022003], [5.257207, 4.708969, 14.022003], [1.913017, 0.331323, 14.022003], [4.182148, -1.379477, 14.340026], [9.237138, 5.2673, 14.022003], [5.056144, 6.680724, 12.120443], [7.265384, 5.066238, 12.120443], [3.884771, 0.532386, 12.120443], [6.094011, -1.0821, 12.120443], [5.575078, 2.799312, 12.047982], [4.182148, -1.379477, 10.13794], [9.184266, 5.315723, 10.13794], [5.844526, 0.836781, 10.13794], [5.305629, 4.761842, 10.13794], [1.965889, 0.282901, 10.13794], [6.094011, -1.0821, 8.155438], [8.360937, -2.772407, 8.227898], [5.056144, 6.680724, 8.155438], [7.265384, 5.066238, 8.155438], [3.884771, 0.532386, 8.155438], [5.257207, 4.708969, 6.253878], [1.913017, 0.331323, 6.253878], [4.182148, -1.379477, 5.935855], [9.237138, 5.2673, 6.253878], [5.892948, 0.889654, 6.253878]]}, "relaxed_by_dft_angstrom": {"symbols": ["Pt", "Pt", "Pt", "Pt", "Pt", "Pt", "Pt", "Pt", "Pt", "Pt", "Pt", "Pt", "Pt", "Pt", "Pt", "Pt", "Pt", "Pt", "Pt", "Pt", "Pt", "Pt", "Pt", "Pt", "Pt", "Pt", "Pt", "Pt", "Pt", "Pt", "Pt", "Pt", "Pt", "Pt", "Pt", "Pt", "Pt", "Pt", "Pt", "Pt", "Pt", "Pt", "Pt", "Pt", "Pt", "Pt", "Pt", "Pt", "Pt", "Pt", "Pt", "Pt", "Pt", "Pt", "Pt", "Pt", "Pt", "Pt", "Pt", "Pt", "Pt", "Pt", "Pt", "Pt", "Pt", "Pt", "Pt", "Pt", "Pt", "Pt", "Pt", "Pt", "Pt", "Pt", "Pt", "Pt", "Pt", "Pt", "Pt", "Pt", "Pt", "Pt", "Pt", "Pt", "Pt", "Pt", "Pt", "Pt", "Pt", "Pt", "Pt", "Pt", "Pt", "Pt", "Pt", "Pt", "Pt", "Pt", "Pt", "Pt"], "cell": [[8.357578, -2.785859, 0.0], [2.785859, 8.357578, 0.0], [0.0, 0.0, 20.254744]], "positions": [[8.420555, 2.809846, 16.383291], [2.7296, 2.788777, 16.383291], [2.799753, 5.525553, 16.383291], [5.575078, 2.799312, 16.02925], [8.350402, 0.07307, 16.383291], [9.752574, 4.247241, 18.284519], [4.237148, 4.193533, 18.284519], [6.913007, 1.40509, 18.284519], [1.397581, 1.351382, 18.284519], [1.396289, 4.192241, 18.360767], [8.360937, -2.772407, 0.010568], [8.372102, -0.00792, 0.010568], [8.339564, 2.788147, 0.010568], [2.810591, 2.810477, 0.010568], [2.778053, 5.606543, 0.010568], [1.397581, 1.351382, 1.991362], [9.753867, 1.406382, 1.915114], [9.752574, 4.247241, 1.991362], [4.237148, 4.193533, 1.991362], [6.913007, 1.40509, 1.991362], [2.7296, 2.788777, 3.892589], [2.799753, 5.525553, 3.892589], [8.360937, -2.772407, 4.246631], [8.350402, 0.07307, 3.892589], [8.420555, 2.809846, 3.892589], [3.112002, 6.462302, 14.019961], [8.038153, -0.863679, 14.019961], [7.483805, 3.122096, 14.019961], [9.753867, 1.406382, 14.374003], [3.66635, 2.476527, 14.019961], [7.84699, 1.093762, 12.118734], [1.708908, 2.285364, 12.118734], [9.441247, 3.313259, 12.118734], [3.303165, 4.504861, 12.118734], [8.360937, -2.772407, 12.042486], [9.753867, 1.406382, 10.13794], [3.614577, 2.542481, 10.13794], [3.046048, 6.41053, 10.13794], [8.104107, -0.811906, 10.13794], [7.535578, 3.056142, 10.13794], [3.303165, 4.504861, 8.157147], [5.575078, 2.799312, 8.233395], [7.84699, 1.093762, 8.157147], [1.708908, 2.285364, 8.157147], [9.441247, 3.313259, 8.157147], [8.038153, -0.863679, 6.255919], [7.483805, 3.122096, 6.255919], [9.753867, 1.406382, 5.901878], [3.66635, 2.476527, 6.255919], [3.112002, 6.462302, 6.255919], [2.848836, 0.023987, 16.383291], [8.301319, 5.574636, 16.383291], [5.585612, -0.046166, 16.383291], [8.360937, -2.772407, 16.02925], [5.564543, 5.644789, 16.383291], [4.180856, 1.461382, 18.284519], [7.023007, -1.378185, 18.284519], [4.127148, 6.976808, 18.284519], [6.969299, 4.137241, 18.284519], [4.182148, -1.379477, 18.360767], [5.575078, 2.799312, 0.010568], [5.586243, 5.563799, 0.010568], [2.767846, 0.002287, 0.010568], [8.382309, 5.596336, 0.010568], [5.563913, 0.034825, 0.010568], [6.969299, 4.137241, 1.991362], [4.182148, -1.379477, 1.915114], [4.180856, 1.461382, 1.991362], [7.023007, -1.378185, 1.991362], [4.127148, 6.976808, 1.991362], [8.301319, 5.574636, 3.892589], [5.585612, -0.046166, 3.892589], [5.575078, 2.799312, 4.246631], [5.564543, 5.644789, 3.892589], [2.848836, 0.023987, 3.892589], [5.897862, 0.890584, 14.019961], [5.252293, 4.70804, 14.019961], [1.912087, 0.336237, 14.019961], [4.182148, -1.379477, 14.374003], [9.238068, 5.262387, 14.019961], [5.06113, 6.665481, 12.118734], [7.280627, 5.071224, 12.118734], [3.869528, 0.5274, 12.118734], [6.089025, -1.066858, 12.118734], [5.575078, 2.799312, 12.042486], [4.182148, -1.379477, 10.13794], [9.186296, 5.328341, 10.13794], [5.831908, 0.838811, 10.13794], [5.318247, 4.759812, 10.13794], [1.963859, 0.270283, 10.13794], [6.089025, -1.066858, 8.157147], [8.360937, -2.772407, 8.233395], [5.06113, 6.665481, 8.157147], [7.280627, 5.071224, 8.157147], [3.869528, 0.5274, 8.157147], [5.252293, 4.70804, 6.255919], [1.912087, 0.336237, 6.255919], [4.182148, -1.379477, 5.901878], [9.238068, 5.262387, 6.255919], [5.897862, 0.890584, 6.255919]]}}, {"cell": "Σ5(100) twist boundary with one Ru", "site": "in place of one Pt, 0.0 Å from site 4, 12 neighbours at 2.73–2.74 Å and the next at 3.98", "energy_from_the_grain_eV": -0.165, "k_mesh": [4, 4, 2], "energy_eV": -1247026.497139918, "stress_GPa": [[2.6791, -0.0, -0.0], [-0.0, 2.6791, 0.0], [-0.0, 0.0, -0.6474]], "total_site_moment_bohr_magnetons": 0.0, "start_made_by": "relaxation in the learned potential PET-OMat", "start_angstrom": {"symbols": ["Pt", "Pt", "Pt", "Pt", "Pt", "Pt", "Pt", "Pt", "Pt", "Pt", "Ru", "Pt", "Pt", "Pt", "Pt", "Pt", "Pt", "Pt", "Pt", "Pt", "Pt", "Pt", "Pt", "Pt", "Pt", "Pt", "Pt", "Pt", "Pt", "Pt", "Pt", "Pt", "Pt", "Pt", "Pt", "Pt", "Pt", "Pt", "Pt", "Pt", "Pt", "Pt", "Pt", "Pt", "Pt", "Pt", "Pt", "Pt", "Pt", "Pt", "Pt", "Pt", "Pt", "Pt", "Pt", "Pt", "Pt", "Pt", "Pt", "Pt", "Pt", "Pt", "Pt", "Pt", "Pt", "Pt", "Pt", "Pt", "Pt", "Pt", "Pt", "Pt", "Pt", "Pt", "Pt", "Pt", "Pt", "Pt", "Pt", "Pt", "Pt", "Pt", "Pt", "Pt", "Pt", "Pt", "Pt", "Pt", "Pt", "Pt", "Pt", "Pt", "Pt", "Pt", "Pt", "Pt", "Pt", "Pt", "Pt", "Pt"], "cell": [[8.357578, -2.785859, 0.0], [2.785859, 8.357578, 0.0], [0.0, 0.0, 20.254744]], "positions": [[8.419875, 2.802284, 16.399797], [2.731714, 2.803277, 16.399797], [2.801262, 5.542709, 16.399508], [5.575794, 2.80278, 16.035802], [8.350327, 0.062852, 16.399508], [9.765328, 4.264128, 18.313799], [4.241597, 4.208853, 18.295344], [6.909992, 1.396707, 18.295344], [1.38626, 1.341431, 18.313799], [1.397005, 4.19571, 18.375174], [8.361654, -2.768938, 0.01531], [8.384299, -0.044774, 0.01531], [8.329126, 2.776757, 0.01531], [2.822463, 2.828803, 0.01531], [2.76729, 5.650335, 0.01531], [1.38626, 1.341431, 1.971566], [9.754583, 1.409851, 1.91019], [9.765328, 4.264128, 1.971566], [4.241597, 4.208853, 1.990021], [6.909992, 1.396707, 1.990021], [2.731714, 2.803277, 3.885568], [2.801262, 5.542709, 3.885857], [8.361654, -2.768938, 4.256904], [8.350327, 0.062852, 3.885857], [8.419875, 2.802284, 3.885568], [3.107465, 6.462711, 14.0256], [8.044124, -0.857151, 14.0256], [7.485761, 3.131275, 14.030679], [9.754583, 1.409851, 14.390282], [3.665828, 2.474286, 14.030679], [7.849421, 1.098503, 12.125739], [1.711584, 2.288133, 12.125324], [9.440004, 3.317427, 12.125324], [3.302167, 4.507057, 12.125739], [8.361654, -2.768938, 12.047943], [9.754583, 1.409851, 10.142682], [3.616333, 2.545799, 10.142682], [3.04541, 6.413462, 10.142682], [8.106179, -0.807901, 10.142682], [7.535256, 3.059762, 10.142682], [3.302167, 4.507057, 8.159625], [5.575794, 2.80278, 8.232936], [7.849421, 1.098503, 8.159625], [1.711584, 2.288133, 8.160041], [9.440004, 3.317427, 8.160041], [8.044124, -0.857151, 6.259765], [7.485761, 3.131275, 6.254686], [9.754583, 1.409851, 5.895083], [3.665828, 2.474286, 6.254686], [3.107465, 6.462711, 6.259765], [2.835866, 0.028248, 16.399508], [8.315723, 5.577311, 16.399508], [5.575298, -0.0413, 16.399797], [8.361654, -2.768938, 16.028461], [5.576291, 5.646861, 16.399797], [4.169722, 1.468582, 18.295344], [7.037143, -1.386754, 18.313799], [4.114445, 6.992313, 18.313799], [6.981867, 4.136978, 18.295344], [4.182865, -1.376009, 18.375174], [5.575794, 2.80278, 0.01531], [5.601817, 5.556113, 0.01531], [2.72824, -0.005724, 0.01531], [8.423349, 5.611285, 0.01531], [5.549772, 0.049448, 0.01531], [6.981867, 4.136978, 1.990021], [4.182865, -1.376009, 1.91019], [4.169722, 1.468582, 1.990021], [7.037143, -1.386754, 1.971566], [4.114445, 6.992313, 1.971566], [8.315723, 5.577311, 3.885857], [5.575298, -0.0413, 3.885568], [5.575794, 2.80278, 4.249563], [5.576291, 5.646861, 3.885568], [2.835866, 0.028248, 3.885857], [5.904289, 0.892814, 14.030679], [5.2473, 4.712748, 14.030679], [1.915864, 0.334452, 14.0256], [4.182865, -1.376009, 14.390282], [9.235725, 5.27111, 14.0256], [5.061147, 6.66699, 12.125324], [7.280071, 5.076407, 12.125739], [3.871518, 0.529154, 12.125739], [6.090442, -1.06143, 12.125324], [5.575794, 2.80278, 12.052429], [4.182865, -1.376009, 10.142682], [9.186477, 5.333163, 10.142682], [5.832776, 0.843318, 10.142682], [5.318813, 4.762242, 10.142682], [1.965112, 0.272397, 10.142682], [6.090442, -1.06143, 8.160041], [8.361654, -2.768938, 8.237422], [5.061147, 6.66699, 8.160041], [7.280071, 5.076407, 8.159625], [3.871518, 0.529154, 8.159625], [5.2473, 4.712748, 6.254686], [1.915864, 0.334452, 6.259765], [4.182865, -1.376009, 5.895083], [9.235725, 5.27111, 6.259765], [5.904289, 0.892814, 6.254686]]}, "relaxed_by_dft_angstrom": {"symbols": ["Pt", "Pt", "Pt", "Pt", "Pt", "Pt", "Pt", "Pt", "Pt", "Pt", "Ru", "Pt", "Pt", "Pt", "Pt", "Pt", "Pt", "Pt", "Pt", "Pt", "Pt", "Pt", "Pt", "Pt", "Pt", "Pt", "Pt", "Pt", "Pt", "Pt", "Pt", "Pt", "Pt", "Pt", "Pt", "Pt", "Pt", "Pt", "Pt", "Pt", "Pt", "Pt", "Pt", "Pt", "Pt", "Pt", "Pt", "Pt", "Pt", "Pt", "Pt", "Pt", "Pt", "Pt", "Pt", "Pt", "Pt", "Pt", "Pt", "Pt", "Pt", "Pt", "Pt", "Pt", "Pt", "Pt", "Pt", "Pt", "Pt", "Pt", "Pt", "Pt", "Pt", "Pt", "Pt", "Pt", "Pt", "Pt", "Pt", "Pt", "Pt", "Pt", "Pt", "Pt", "Pt", "Pt", "Pt", "Pt", "Pt", "Pt", "Pt", "Pt", "Pt", "Pt", "Pt", "Pt", "Pt", "Pt", "Pt", "Pt"], "cell": [[8.357578, -2.785859, 0.0], [2.785859, 8.357578, 0.0], [0.0, 0.0, 20.254744]], "positions": [[8.41557, 2.802242, 16.400658], [2.736019, 2.803319, 16.400658], [2.799474, 5.544122, 16.398294], [5.575794, 2.80278, 16.040754], [8.352115, 0.061438, 16.398294], [9.76942, 4.257924, 18.312102], [4.239933, 4.208654, 18.296175], [6.911656, 1.396906, 18.296175], [1.382169, 1.347636, 18.312102], [1.397005, 4.19571, 18.374736], [8.361654, -2.768938, 0.01531], [8.378098, -0.04162, 0.01531], [8.330429, 2.775942, 0.01531], [2.82116, 2.829619, 0.01531], [2.773491, 5.64718, 0.01531], [1.382169, 1.347636, 1.973263], [9.754583, 1.409851, 1.910629], [9.76942, 4.257924, 1.973263], [4.239933, 4.208654, 1.98919], [6.911656, 1.396906, 1.98919], [2.736019, 2.803319, 3.884707], [2.799474, 5.544122, 3.88707], [8.361654, -2.768938, 4.262048], [8.352115, 0.061438, 3.88707], [8.41557, 2.802242, 3.884707], [3.105687, 6.460781, 14.02361], [8.045901, -0.855221, 14.02361], [7.487347, 3.127735, 14.031793], [9.754583, 1.409851, 14.392212], [3.664241, 2.477825, 14.031793], [7.847308, 1.100105, 12.125707], [1.709369, 2.288797, 12.125385], [9.44222, 3.316763, 12.125385], [3.304281, 4.505456, 12.125707], [8.361654, -2.768938, 12.047084], [9.754583, 1.409851, 10.142682], [3.615731, 2.54613, 10.142682], [3.047158, 6.412669, 10.142682], [8.10443, -0.807108, 10.142682], [7.535858, 3.05943, 10.142682], [3.304281, 4.505456, 8.159658], [5.575794, 2.80278, 8.232949], [7.847308, 1.100105, 8.159658], [1.709369, 2.288797, 8.15998], [9.44222, 3.316763, 8.15998], [8.045901, -0.855221, 6.261755], [7.487347, 3.127735, 6.253571], [9.754583, 1.409851, 5.893153], [3.664241, 2.477825, 6.253571], [3.105687, 6.460781, 6.261755], [2.834452, 0.02646, 16.398294], [8.317137, 5.5791, 16.398294], [5.575256, -0.036995, 16.400658], [8.361654, -2.768938, 16.023317], [5.576333, 5.642556, 16.400658], [4.16992, 1.466919, 18.296175], [7.030939, -1.390845, 18.312102], [4.12065, 6.996405, 18.312102], [6.981668, 4.138641, 18.296175], [4.182865, -1.376009, 18.374736], [5.575794, 2.80278, 0.01531], [5.602633, 5.557415, 0.01531], [2.731394, 0.000476, 0.01531], [8.420195, 5.605084, 0.01531], [5.548956, 0.048146, 0.01531], [6.981668, 4.138641, 1.98919], [4.182865, -1.376009, 1.910629], [4.16992, 1.466919, 1.98919], [7.030939, -1.390845, 1.973263], [4.12065, 6.996405, 1.973263], [8.317137, 5.5791, 3.88707], [5.575256, -0.036995, 3.884707], [5.575794, 2.80278, 4.244611], [5.576333, 5.642556, 3.884707], [2.834452, 0.02646, 3.88707], [5.900749, 0.891227, 14.031793], [5.250839, 4.714333, 14.031793], [1.917794, 0.332673, 14.02361], [4.182865, -1.376009, 14.392212], [9.233795, 5.272887, 14.02361], [5.061811, 6.669206, 12.125385], [7.27847, 5.074294, 12.125707], [3.873119, 0.531267, 12.125707], [6.089777, -1.063645, 12.125385], [5.575794, 2.80278, 12.052415], [4.182865, -1.376009, 10.142682], [9.185683, 5.331416, 10.142682], [5.832444, 0.842717, 10.142682], [5.319145, 4.762843, 10.142682], [1.965906, 0.274144, 10.142682], [6.089777, -1.063645, 8.15998], [8.361654, -2.768938, 8.238281], [5.061811, 6.669206, 8.15998], [7.27847, 5.074294, 8.159658], [3.873119, 0.531267, 8.159658], [5.250839, 4.714333, 6.253571], [1.917794, 0.332673, 6.261755], [4.182865, -1.376009, 5.893153], [9.233795, 5.272887, 6.261755], [5.900749, 0.891227, 6.253571]]}}, {"cell": "Σ5(100) twist boundary with one Ru", "site": "in place of one Pt, 0.0 Å from site 3, with like sites only 2.73 Å apart, 12 neighbours at 2.69–2.96 Å and the next at 3.91", "energy_from_the_grain_eV": 0.022, "k_mesh": [4, 4, 2], "energy_eV": -1247026.3095665546, "stress_GPa": [[2.7202, 0.0099, -0.0513], [0.0099, 2.7329, 0.0049], [-0.0513, 0.0049, -0.6573]], "total_site_moment_bohr_magnetons": 0.0, "start_made_by": "relaxation in the learned potential PET-OMat", "start_angstrom": {"symbols": ["Pt", "Pt", "Pt", "Pt", "Pt", "Pt", "Pt", "Pt", "Pt", "Pt", "Pt", "Pt", "Pt", "Pt", "Pt", "Pt", "Pt", "Pt", "Pt", "Pt", "Pt", "Pt", "Pt", "Pt", "Pt", "Pt", "Pt", "Pt", "Pt", "Pt", "Pt", "Pt", "Pt", "Pt", "Pt", "Pt", "Pt", "Pt", "Pt", "Pt", "Pt", "Pt", "Pt", "Pt", "Pt", "Pt", "Pt", "Pt", "Pt", "Pt", "Pt", "Pt", "Pt", "Pt", "Pt", "Pt", "Pt", "Pt", "Pt", "Pt", "Pt", "Pt", "Pt", "Pt", "Pt", "Pt", "Pt", "Pt", "Ru", "Pt", "Pt", "Pt", "Pt", "Pt", "Pt", "Pt", "Pt", "Pt", "Pt", "Pt", "Pt", "Pt", "Pt", "Pt", "Pt", "Pt", "Pt", "Pt", "Pt", "Pt", "Pt", "Pt", "Pt", "Pt", "Pt", "Pt", "Pt", "Pt", "Pt", "Pt"], "cell": [[8.357578, -2.785859, 0.0], [2.785859, 8.357578, 0.0], [0.0, 0.0, 20.254744]], "positions": [[8.423448, 2.811978, 16.396867], [2.724182, 2.79908, 16.390792], [2.811775, 5.536915, 16.389678], [5.565812, 2.79399, 16.036751], [8.350036, 0.078242, 16.389836], [9.756215, 4.250119, 18.298809], [4.235862, 4.191244, 18.292508], [6.913467, 1.399449, 18.300234], [1.39309, 1.354341, 18.298733], [1.389778, 4.190331, 18.376838], [8.340116, -2.753217, 0.041802], [8.355852, -0.024002, 0.05331], [8.34014, 2.789629, 0.025283], [2.7962, 2.810481, 0.02399], [2.780738, 5.614873, 0.016537], [1.34574, 1.341895, 2.003763], [9.763335, 1.423859, 1.920353], [9.755576, 4.28138, 1.997526], [4.235216, 4.196186, 1.998408], [6.917729, 1.383088, 1.988941], [2.708751, 2.793791, 3.894677], [2.802151, 5.539222, 3.893666], [8.334927, -2.742004, 4.211141], [8.321946, 0.049982, 3.86831], [8.422089, 2.803045, 3.888208], [3.112435, 6.468084, 14.022115], [8.042067, -0.860152, 14.025683], [7.484583, 3.128054, 14.031066], [9.75104, 1.417464, 14.379675], [3.666153, 2.480822, 14.026828], [7.850666, 1.099278, 12.123842], [1.71279, 2.289583, 12.124602], [9.443462, 3.318799, 12.122361], [3.307108, 4.509859, 12.121529], [8.364248, -2.768289, 12.046162], [9.759733, 1.411831, 10.141919], [3.619929, 2.54511, 10.142176], [3.050311, 6.416397, 10.138645], [8.108896, -0.80631, 10.141751], [7.540466, 3.060283, 10.138482], [3.310203, 4.508119, 8.160337], [5.578074, 2.800343, 8.23196], [7.852059, 1.100687, 8.159233], [1.715847, 2.290046, 8.16056], [9.447525, 3.318448, 8.155094], [8.050732, -0.847631, 6.258763], [7.485704, 3.125795, 6.252961], [9.75669, 1.415477, 5.900275], [3.666621, 2.482427, 6.253118], [3.113585, 6.475781, 6.254586], [2.846458, 0.023381, 16.397679], [8.308191, 5.574943, 16.392748], [5.582541, -0.041377, 16.390267], [8.364661, -2.769943, 16.037596], [5.575867, 5.636679, 16.39086], [4.180601, 1.453936, 18.305574], [7.022318, -1.375738, 18.289099], [4.129803, 6.981133, 18.30188], [6.972855, 4.134859, 18.300623], [4.187187, -1.380878, 18.373876], [5.569359, 2.791157, 0.023217], [5.597109, 5.560266, 0.020564], [2.764673, 0.003642, 0.027006], [8.394211, 5.605873, 0.039303], [5.579579, 0.017071, 0.043936], [6.963502, 4.125282, 2.000389], [4.203541, -1.373894, 1.920786], [4.160215, 1.474384, 1.996662], [7.00173, -1.370088, 1.995379], [4.139905, 6.966393, 1.991102], [8.327171, 5.594908, 3.872869], [5.587783, -0.049646, 3.869176], [5.570539, 2.797508, 4.242269], [5.577321, 5.64965, 3.894032], [2.842821, 0.02913, 3.888291], [5.900697, 0.892356, 14.024665], [5.252132, 4.71106, 14.024688], [1.917516, 0.340047, 14.028028], [4.181873, -1.376375, 14.383967], [9.239154, 5.268717, 14.024754], [5.065002, 6.670435, 12.122153], [7.282713, 5.074539, 12.122551], [3.87329, 0.531479, 12.123015], [6.091837, -1.062852, 12.122366], [5.578955, 2.802755, 12.047322], [4.185605, -1.374593, 10.137766], [9.188875, 5.333754, 10.139715], [5.837004, 0.842521, 10.140836], [5.324262, 4.764112, 10.139542], [1.968399, 0.274575, 10.140035], [6.093074, -1.059769, 8.154897], [8.362316, -2.763921, 8.234731], [5.063726, 6.672105, 8.155438], [7.284648, 5.075483, 8.155279], [3.874782, 0.532131, 8.154549], [5.254806, 4.713576, 6.256217], [1.907858, 0.341099, 6.251337], [4.186448, -1.372387, 5.896993], [9.240658, 5.270927, 6.25277], [5.899794, 0.892101, 6.245068]]}, "relaxed_by_dft_angstrom": {"symbols": ["Pt", "Pt", "Pt", "Pt", "Pt", "Pt", "Pt", "Pt", "Pt", "Pt", "Pt", "Pt", "Pt", "Pt", "Pt", "Pt", "Pt", "Pt", "Pt", "Pt", "Pt", "Pt", "Pt", "Pt", "Pt", "Pt", "Pt", "Pt", "Pt", "Pt", "Pt", "Pt", "Pt", "Pt", "Pt", "Pt", "Pt", "Pt", "Pt", "Pt", "Pt", "Pt", "Pt", "Pt", "Pt", "Pt", "Pt", "Pt", "Pt", "Pt", "Pt", "Pt", "Pt", "Pt", "Pt", "Pt", "Pt", "Pt", "Pt", "Pt", "Pt", "Pt", "Pt", "Pt", "Pt", "Pt", "Pt", "Pt", "Ru", "Pt", "Pt", "Pt", "Pt", "Pt", "Pt", "Pt", "Pt", "Pt", "Pt", "Pt", "Pt", "Pt", "Pt", "Pt", "Pt", "Pt", "Pt", "Pt", "Pt", "Pt", "Pt", "Pt", "Pt", "Pt", "Pt", "Pt", "Pt", "Pt", "Pt", "Pt"], "cell": [[8.357578, -2.785859, 0.0], [2.785859, 8.357578, 0.0], [0.0, 0.0, 20.254744]], "positions": [[8.4171, 2.812211, 16.396395], [2.727487, 2.79739, 16.394984], [2.807506, 5.538336, 16.390275], [5.56586, 2.796684, 16.036783], [8.351997, 0.077205, 16.388002], [9.752936, 4.249817, 18.297627], [4.232989, 4.191561, 18.295374], [6.917943, 1.402571, 18.299848], [1.390401, 1.360207, 18.297929], [1.390038, 4.194724, 18.376615], [8.341205, -2.750627, 0.036927], [8.355231, -0.021401, 0.051085], [8.340735, 2.789629, 0.027164], [2.797827, 2.81388, 0.02379], [2.781386, 5.617299, 0.019006], [1.344292, 1.343395, 2.009078], [9.763857, 1.415393, 1.921579], [9.760659, 4.28079, 1.998678], [4.235741, 4.193589, 2.001668], [6.91695, 1.388192, 1.98976], [2.712034, 2.790802, 3.896349], [2.803793, 5.537365, 3.892884], [8.342375, -2.751704, 4.220505], [8.319737, 0.044746, 3.871713], [8.423202, 2.800166, 3.883732], [3.110653, 6.46853, 14.023914], [8.044774, -0.857129, 14.023966], [7.485392, 3.124705, 14.0289], [9.752173, 1.419938, 14.37888], [3.661684, 2.483955, 14.02725], [7.849076, 1.101294, 12.123293], [1.710714, 2.289488, 12.124157], [9.444543, 3.319643, 12.122725], [3.307416, 4.509286, 12.122789], [8.36487, -2.769664, 12.046954], [9.759857, 1.4122, 10.142077], [3.618839, 2.544622, 10.141907], [3.051716, 6.414903, 10.138578], [8.108042, -0.806798, 10.142292], [7.539571, 3.060183, 10.138718], [3.311911, 4.50665, 8.160444], [5.579722, 2.799622, 8.230891], [7.85026, 1.10167, 8.160059], [1.712356, 2.289344, 8.161067], [9.449576, 3.318122, 8.154117], [8.051762, -0.85061, 6.259291], [7.490807, 3.120841, 6.251288], [9.759128, 1.412361, 5.904774], [3.666686, 2.483682, 6.255015], [3.11568, 6.472097, 6.254743], [2.844382, 0.022825, 16.398338], [8.300949, 5.574725, 16.389654], [5.582005, -0.037912, 16.391519], [8.362157, -2.766619, 16.03673], [5.569979, 5.635811, 16.392422], [4.183579, 1.453007, 18.307185], [7.018625, -1.377803, 18.282666], [4.125859, 6.984627, 18.298793], [6.968642, 4.138621, 18.299306], [4.184618, -1.37899, 18.371833], [5.5702, 2.794678, 0.022534], [5.593257, 5.563729, 0.019202], [2.762162, 0.008537, 0.024926], [8.390584, 5.603556, 0.035939], [5.580429, 0.018225, 0.038277], [6.965453, 4.133071, 2.000323], [4.200019, -1.374313, 1.91866], [4.162457, 1.471008, 1.995341], [6.997792, -1.359882, 1.985593], [4.140129, 6.969091, 1.990933], [8.331149, 5.593967, 3.87555], [5.587925, -0.053119, 3.870737], [5.577191, 2.79537, 4.242268], [5.577141, 5.648048, 3.893163], [2.844585, 0.026252, 3.888022], [5.898104, 0.891176, 14.025067], [5.254145, 4.712298, 14.025063], [1.918047, 0.34008, 14.029156], [4.181615, -1.375152, 14.38152], [9.236895, 5.27112, 14.02479], [5.064847, 6.671709, 12.123406], [7.281023, 5.074145, 12.121716], [3.874539, 0.531904, 12.124505], [6.093219, -1.064766, 12.12225], [5.577523, 2.802969, 12.048604], [4.18602, -1.375366, 10.138439], [9.189164, 5.331682, 10.139688], [5.836221, 0.842317, 10.141054], [5.323111, 4.763195, 10.139363], [1.968658, 0.274189, 10.140828], [6.095393, -1.062176, 8.15551], [8.365623, -2.766593, 8.235601], [5.066467, 6.671968, 8.153843], [7.284438, 5.073561, 8.156081], [3.875262, 0.532559, 8.156567], [5.260443, 4.711527, 6.255399], [1.912032, 0.340762, 6.251338], [4.189133, -1.374396, 5.89966], [9.241023, 5.270443, 6.253796], [5.89576, 0.889886, 6.245547]]}}, {"cell": "Σ5(100) twist boundary with one Ru", "site": "in place of one Pt, 0.1 Å from site 1, with like sites only 2.56 Å apart, 10 neighbours at 2.51–2.86 Å and the next at 3.59", "energy_from_the_grain_eV": 0.16, "k_mesh": [4, 4, 2], "energy_eV": -1247026.1721033305, "stress_GPa": [[2.6919, -0.0533, 0.1129], [-0.0533, 2.6616, -0.0626], [0.1129, -0.0626, -0.6947]], "total_site_moment_bohr_magnetons": 0.0, "start_made_by": "relaxation in the learned potential PET-OMat", "start_angstrom": {"symbols": ["Pt", "Pt", "Pt", "Pt", "Pt", "Pt", "Pt", "Pt", "Pt", "Pt", "Pt", "Pt", "Pt", "Pt", "Pt", "Pt", "Pt", "Pt", "Pt", "Pt", "Pt", "Pt", "Pt", "Pt", "Pt", "Pt", "Pt", "Pt", "Pt", "Pt", "Pt", "Pt", "Pt", "Pt", "Pt", "Pt", "Pt", "Pt", "Pt", "Pt", "Pt", "Pt", "Pt", "Pt", "Pt", "Pt", "Pt", "Pt", "Pt", "Pt", "Pt", "Pt", "Pt", "Pt", "Pt", "Pt", "Pt", "Pt", "Pt", "Pt", "Pt", "Pt", "Pt", "Pt", "Pt", "Pt", "Pt", "Pt", "Pt", "Pt", "Pt", "Pt", "Pt", "Pt", "Pt", "Pt", "Pt", "Pt", "Pt", "Pt", "Pt", "Pt", "Pt", "Pt", "Pt", "Pt", "Pt", "Pt", "Pt", "Pt", "Pt", "Pt", "Pt", "Pt", "Pt", "Pt", "Pt", "Pt", "Ru", "Pt"], "cell": [[8.357578, -2.785859, 0.0], [2.785859, 8.357578, 0.0], [0.0, 0.0, 20.254744]], "positions": [[8.42802, 2.807679, 16.384022], [2.743073, 2.790543, 16.392263], [2.811367, 5.526691, 16.386966], [5.580513, 2.801206, 16.034192], [8.364715, 0.068245, 16.390594], [9.767113, 4.243903, 18.29009], [4.25463, 4.191471, 18.29319], [6.928404, 1.400685, 18.292246], [1.410827, 1.34878, 18.292892], [1.410766, 4.193063, 18.368325], [8.374954, -2.776696, 0.021286], [8.385806, -0.011071, 0.019081], [8.357577, 2.786918, 0.023031], [2.830897, 2.806389, 0.015107], [2.800047, 5.604323, 0.020177], [1.409282, 1.34485, 1.993261], [9.775586, 1.402112, 1.916509], [9.77783, 4.243185, 2.011387], [4.266401, 4.185583, 1.997247], [6.928215, 1.400443, 2.001048], [2.747043, 2.776641, 3.884119], [2.833716, 5.508471, 3.905426], [8.359224, -2.772981, 4.277948], [8.371947, 0.070645, 3.893749], [8.448953, 2.792977, 3.898785], [3.100557, 6.469475, 14.020584], [8.033924, -0.852929, 14.021121], [7.477367, 3.133672, 14.022519], [9.747463, 1.410744, 14.380347], [3.660319, 2.484169, 14.021044], [7.836836, 1.106056, 12.112971], [1.700377, 2.290183, 12.120162], [9.426766, 3.325165, 12.115496], [3.279356, 4.513501, 12.120489], [8.35391, -2.760606, 12.04299], [9.734147, 1.431597, 10.118542], [3.599329, 2.556662, 10.137727], [3.028086, 6.425315, 10.134004], [8.094367, -0.796187, 10.132054], [7.514559, 3.068142, 10.135424], [3.275217, 4.525413, 8.147342], [5.557805, 2.814019, 8.22706], [7.832966, 1.109674, 8.138225], [1.686486, 2.297914, 8.147719], [9.410098, 3.361324, 8.131604], [7.986417, -0.876071, 6.239002], [7.489505, 3.166199, 6.248436], [9.745992, 1.408968, 5.903601], [3.648492, 2.481032, 6.257585], [3.030335, 6.515963, 6.255153], [2.859757, 0.024916, 16.387851], [8.31187, 5.574576, 16.388207], [5.599413, -0.04628, 16.385441], [8.36557, -2.77262, 16.032784], [5.576696, 5.64548, 16.389653], [4.196084, 1.45513, 18.290962], [7.035253, -1.380905, 18.292273], [4.14161, 6.974186, 18.292284], [6.986203, 4.132134, 18.291267], [4.195419, -1.384358, 18.367278], [5.595451, 2.791684, 0.019188], [5.610938, 5.557362, 0.024035], [2.783108, -0.005341, 0.018466], [8.401645, 5.589234, 0.020718], [5.577712, 0.024721, 0.022366], [7.007501, 4.138505, 2.016741], [4.213729, -1.397387, 1.93965], [4.198444, 1.446359, 1.997323], [7.033347, -1.391687, 2.011587], [4.149479, 6.972565, 2.003082], [8.372426, 5.537956, 3.994493], [5.600733, -0.063108, 3.905873], [5.597248, 2.799166, 4.254962], [5.602538, 5.638146, 3.892516], [2.86017, 0.015112, 3.900477], [5.895816, 0.902441, 14.022681], [5.240176, 4.72067, 14.026335], [1.909471, 0.340232, 14.02792], [4.180762, -1.371113, 14.376228], [9.233128, 5.273463, 14.017991], [5.0473, 6.677479, 12.119141], [7.266052, 5.083939, 12.121716], [3.867538, 0.541495, 12.119645], [6.08228, -1.053461, 12.117404], [5.56056, 2.81778, 12.044201], [4.163187, -1.365987, 10.141063], [9.171774, 5.342176, 10.143545], [5.822864, 0.839738, 10.119349], [5.300115, 4.774948, 10.132643], [1.945417, 0.281914, 10.131026], [6.069026, -1.078469, 8.139314], [8.336472, -2.75206, 8.217054], [5.032706, 6.674111, 8.146926], [7.25394, 5.084146, 8.15137], [3.852132, 0.53625, 8.158864], [5.207359, 4.712557, 6.247404], [1.908408, 0.342778, 6.2585], [4.190109, -1.418095, 5.913029], [9.180711, 5.313811, 6.369464], [5.873246, 0.906969, 6.258093]]}, "relaxed_by_dft_angstrom": {"symbols": ["Pt", "Pt", "Pt", "Pt", "Pt", "Pt", "Pt", "Pt", "Pt", "Pt", "Pt", "Pt", "Pt", "Pt", "Pt", "Pt", "Pt", "Pt", "Pt", "Pt", "Pt", "Pt", "Pt", "Pt", "Pt", "Pt", "Pt", "Pt", "Pt", "Pt", "Pt", "Pt", "Pt", "Pt", "Pt", "Pt", "Pt", "Pt", "Pt", "Pt", "Pt", "Pt", "Pt", "Pt", "Pt", "Pt", "Pt", "Pt", "Pt", "Pt", "Pt", "Pt", "Pt", "Pt", "Pt", "Pt", "Pt", "Pt", "Pt", "Pt", "Pt", "Pt", "Pt", "Pt", "Pt", "Pt", "Pt", "Pt", "Pt", "Pt", "Pt", "Pt", "Pt", "Pt", "Pt", "Pt", "Pt", "Pt", "Pt", "Pt", "Pt", "Pt", "Pt", "Pt", "Pt", "Pt", "Pt", "Pt", "Pt", "Pt", "Pt", "Pt", "Pt", "Pt", "Pt", "Pt", "Pt", "Pt", "Ru", "Pt"], "cell": [[8.357578, -2.785859, 0.0], [2.785859, 8.357578, 0.0], [0.0, 0.0, 20.254744]], "positions": [[8.423328, 2.808514, 16.386284], [2.741135, 2.791801, 16.388545], [2.807621, 5.530202, 16.389913], [5.57778, 2.80318, 16.03506], [8.361483, 0.069913, 16.390011], [9.765624, 4.245214, 18.289506], [4.24955, 4.192229, 18.293464], [6.926994, 1.404831, 18.292037], [1.40574, 1.355118, 18.290826], [1.410351, 4.196339, 18.368435], [8.373613, -2.773226, 0.018741], [8.383254, -0.006379, 0.017092], [8.355517, 2.788996, 0.023192], [2.827881, 2.810196, 0.016226], [2.79754, 5.608003, 0.021536], [1.4062, 1.351024, 1.992264], [9.772686, 1.404035, 1.921144], [9.77662, 4.244203, 2.01259], [4.262514, 4.186377, 2.001007], [6.924448, 1.403224, 2.003052], [2.743198, 2.778279, 3.891106], [2.833713, 5.51277, 3.906053], [8.354585, -2.772916, 4.270162], [8.362997, 0.07002, 3.895982], [8.442648, 2.793795, 3.901098], [3.102164, 6.467301, 14.02319], [8.038725, -0.851023, 14.020742], [7.479693, 3.126575, 14.022662], [9.753952, 1.412368, 14.378307], [3.663979, 2.485992, 14.019149], [7.836557, 1.106284, 12.115365], [1.700592, 2.29598, 12.120465], [9.432058, 3.324544, 12.118166], [3.290011, 4.513119, 12.120352], [8.355636, -2.759227, 12.046581], [9.737551, 1.432383, 10.12238], [3.602297, 2.555101, 10.138741], [3.030714, 6.425377, 10.13726], [8.094416, -0.79641, 10.134094], [7.517368, 3.065861, 10.13216], [3.278993, 4.521824, 8.14987], [5.560086, 2.811771, 8.227683], [7.837143, 1.104411, 8.137293], [1.691371, 2.294605, 8.153418], [9.414499, 3.357827, 8.128097], [8.00222, -0.879212, 6.239023], [7.48572, 3.155814, 6.247233], [9.757023, 1.401389, 5.904979], [3.654695, 2.478067, 6.259272], [3.03035, 6.516757, 6.257323], [2.852582, 0.026152, 16.389222], [8.309488, 5.574317, 16.387545], [5.594562, -0.043553, 16.388687], [8.36225, -2.768871, 16.031799], [5.57414, 5.644632, 16.3906], [4.192106, 1.456607, 18.289197], [7.030831, -1.379659, 18.290446], [4.140675, 6.978025, 18.292739], [6.981574, 4.135785, 18.29181], [4.193143, -1.382832, 18.366475], [5.591154, 2.793332, 0.018555], [5.608039, 5.558734, 0.022234], [2.780212, -0.000696, 0.015525], [8.400204, 5.589588, 0.019823], [5.576666, 0.028481, 0.019457], [7.002813, 4.140652, 2.01393], [4.210751, -1.394354, 1.93236], [4.194444, 1.448288, 1.997943], [7.031223, -1.387761, 2.006412], [4.149997, 6.974572, 2.000377], [8.368263, 5.539945, 3.986381], [5.592254, -0.064916, 3.904206], [5.590681, 2.799566, 4.253924], [5.606247, 5.637484, 3.895285], [2.853276, 0.012469, 3.896683], [5.89172, 0.896031, 14.023239], [5.249471, 4.71911, 14.027271], [1.912768, 0.339492, 14.027145], [4.18348, -1.372005, 14.378591], [9.232913, 5.273587, 14.018935], [5.049962, 6.678585, 12.123504], [7.264982, 5.079093, 12.122654], [3.867173, 0.540195, 12.118949], [6.081307, -1.059043, 12.11929], [5.566274, 2.809437, 12.041024], [4.164173, -1.368987, 10.138893], [9.169176, 5.337062, 10.147113], [5.825608, 0.834023, 10.119179], [5.302489, 4.774427, 10.133583], [1.946345, 0.282872, 10.136637], [6.076774, -1.08528, 8.136098], [8.335866, -2.753808, 8.220583], [5.031044, 6.679038, 8.148323], [7.255003, 5.081302, 8.142984], [3.85828, 0.536764, 8.163082], [5.20766, 4.714767, 6.251293], [1.917502, 0.33861, 6.25911], [4.196186, -1.416027, 5.919761], [9.192752, 5.30732, 6.349263], [5.879158, 0.900936, 6.257279]]}}], "run_times": ["r²SCAN equation of state in the DFT code (1 atoms): 10 s on 16 vCPUs (Intel Xeon).", "vibrations with the learned potential PET-OMat (108 atoms): 93 s on 16 vCPUs (AMD EPYC).", "search for sites, and vibrations, with the learned potential PET-OMat, 4 runs (88 to 108 atoms): 95 to 348 s each on 16 vCPUs (AMD EPYC, Intel Xeon).", "r²SCAN relaxation, 13 runs (88 to 108 atoms): 51 to 916 s each on 16 vCPUs (AMD EPYC, Intel Xeon).", "search for the boundary's structure with the learned potential PET-OMat, 3 runs (88 to 100 atoms): 73 to 100 s each on 16 vCPUs (AMD EPYC).", "r²SCAN relaxation, 2 runs (100 atoms): 276 to 554 s each on 60 vCPUs (AMD EPYC)."]}